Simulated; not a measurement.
{"series": "XPS shifts: added H atoms in amorphous In–Zn oxide (In:Zn = 1:2)", "what_changes": "the site", "about": "These values are gathered from the members' own records, and the series may have further members that aren't given here. A pair of members is compared in the methods that have both. The methods disagree on it if two put it in opposite orders, each by more than any stated margin, and it's otherwise too close to tell if one is within that margin. Signs are counted likewise. A percentage is null where the mean size is within the margin. Agreement between methods doesn't show that they're right.", "quantities": [{"quantity": "the change from the perfect film in the mean initial-state shift of the O within 4 Å of the defect at charge −1, in eV", "methods_and_checks": ["Plane-wave PAW DFT in VASP 6.6.1, with the potentials In_d, Ga_d_GW, Zn, O and H, at 450 eV, in a periodic amorphous cell of about 72 metal atoms, made self-consistent at the one k-point (¼, ¼, ¼). Each run begins with a rough one in PBEsol, which in a charged cell gives a BRMIX warning, as it starts from neutral atoms. Every run is a single point at a structure that r²SCAN relaxed in our DFT code, in a cell that a learned potential had quenched. A defect's structure is a minimum from a search about one site. It needn't be the lowest there, nor its charge the stable one. The cell has one defect for about 100 O, and a uniform background cancels any charge. Its O are matched to the perfect film's by the least movement, which also names any vacant site, and a distance from the defect is from the nearest of that site and its H. r²SCAN and LAK are meta-GGAs, and HSE06 is a screened hybrid. A shift is a core electron's binding energy, as XPS sees it, less its element's mean in the perfect cell. An initial-state shift has no hole, and is that of the depth of r²SCAN's 1s level, for the metals too. A shift with the hole comes from the cost in total energy of taking an electron from one atom's O 1s, In 3d, Ga 2p or Zn 2p shell and out of the cell, while the valence electrons relax, without spin, and the atoms and the other core electrons are held. That cost less the 1s level's depth is set against its mean over eight O, or two atoms of that metal, drawn at random from the perfect cell, and the difference is added to the initial-state shift. A defect's cell is aligned with the perfect one on the levels of the half of the atoms that lie furthest from the defect. The atoms described are any hydroxyl's O, the nearest metal to any H on metal and, where electrons are trapped, the nearby metal or pair of metals whose spheres gain most s electrons in r²SCAN. Beside an H, those must also match the metals that hold the electrons in our DFT code. If that leaves no O or no metal, the most changed one is added, which is that within 4 Å whose 1s level the defect moves most, up or down. In, Ga and Zn count as bonded to O within 2.65, 2.35 and 2.5 Å, and to H within 2.45, 2.2 and 2.25, and H to O within 1.3. An initial-state shift can have the wrong sign beside a defect: in our first 450 or so defects, r²SCAN's hole added 0.4 to 1.0 eV at a hydroxyl, and took 0.3 to 1.0 eV from a metal with trapped electrons, 0.2 ± 0.1 from a hydride's metal and 0.1 ± 0.2 from an O beside a vacancy. Beside a charged defect that was alone, with no free carriers, the shifts would be roughly 0.2 eV higher for each positive charge and lower for each negative one, which can be 100% of them, and that isn't added. The few drawn atoms leave the zero of the shifts with a hole unsure by about 0.04 eV, or 8% of a shift of 0.5 eV. In five defects' cells, a cutoff of 600 eV or four k-points moved r²SCAN's shifts by at most 0.01 eV, or 2% of their mean size. Between gases, such shifts were within about 5% of those of PySCF with all electrons, though each metal had only two or three gases. No larger cell was tried, and no second code has repeated a film. Against hydroxyls' measured O 1s shifts in eight crystalline hydroxides and oxyhydroxides, r²SCAN's were 14% (0.16 eV) off on average, mostly too small, which passes our bar of 25%. LAK's and HSE06's were 12% off. In amorphous InGaZnO₄, ZnGa₂O₄ and ZnAl₂O₄, seven separations of O 1s from a metal's line, less the same in that metal's own oxide, were 92% (0.23 eV) off in r²SCAN, which misses that bar, though the sources themselves scatter by 0.1 to 0.3 eV. The shifts of metal–metal bonds in GaSe and InSe had the right sign and were 33% too small, but are too few for a test. No shift at a vacancy or a hydride was checked."], "members": [{"member": "cell 1, site 131", "note": "Its form leaves a lasting rearrangement of the film. Its form is of a sort that usually isn't the lowest at this charge.", "r²SCAN": -0.07}, {"member": "cell 1, site 143", "note": "Its form is of a sort that usually isn't the lowest at this charge."}, {"member": "cell 1, site 154", "note": "Its form is shallow in r²SCAN, and may ionise in a larger cell. Its form is of a sort that usually isn't the lowest at this charge.", "r²SCAN": -0.22}, {"member": "cell 1, site 98", "note": "Its form is of a sort that usually isn't the lowest at this charge.", "r²SCAN": -0.1}, {"member": "cell 2, site 115", "note": "Its form leaves a lasting rearrangement of the film. Its form is of a sort that usually isn't the lowest at this charge. Its form relaxes to another structure in HSE06.", "r²SCAN": 0.0}, {"member": "cell 2, site 138", "note": "Its form is of a sort that usually isn't the lowest at this charge. Its form relaxes to another structure in HSE06.", "r²SCAN": 0.02}, {"member": "cell 2, site 94", "note": "Its form leaves a lasting rearrangement of the film. Its form is of a sort that usually isn't the lowest at this charge.", "r²SCAN": -0.1}, {"member": "cell 2, site 96", "note": "Its form is of a sort that usually isn't the lowest at this charge.", "r²SCAN": -0.29}, {"member": "cell 3, site 136", "note": "Its form is of a sort that usually isn't the lowest at this charge.", "r²SCAN": -0.17}, {"member": "cell 3, site 138", "note": "Its form is of a sort that usually isn't the lowest at this charge."}, {"member": "cell 3, site 80", "note": "Its form leaves a lasting rearrangement of the film. Its form is of a sort that usually isn't the lowest at this charge.", "r²SCAN": -0.08}, {"member": "cell 3, site 97", "note": "Its form is of a sort that usually isn't the lowest at this charge.", "r²SCAN": -0.17}, {"member": "cell 4, site 102", "note": "Its form is of a sort that usually isn't the lowest at this charge.", "r²SCAN": -0.18}, {"member": "cell 4, site 141", "note": "Its form leaves a lasting rearrangement of the film. Its form is of a sort that usually isn't the lowest at this charge.", "r²SCAN": -0.05}, {"member": "cell 4, site 146", "note": "Its form is of a sort that usually isn't the lowest at this charge.", "r²SCAN": -0.11}, {"member": "cell 4, site 88", "note": "Its form is of a sort that usually isn't the lowest at this charge."}, {"member": "cell 5, site 111", "note": "Its form is of a sort that usually isn't the lowest at this charge."}, {"member": "cell 5, site 127", "note": "Its form leaves a lasting rearrangement of the film. Its form is of a sort that usually isn't the lowest at this charge.", "r²SCAN": -0.1}, {"member": "cell 5, site 74", "note": "Its form is of a sort that usually isn't the lowest at this charge.", "r²SCAN": -0.02}, {"member": "cell 5, site 81", "note": "Its form is shallow in r²SCAN, and may ionise in a larger cell. Its form is of a sort that usually isn't the lowest at this charge.", "r²SCAN": -0.23}, {"member": "cell 6, site 117", "note": "Its form leaves a lasting rearrangement of the film. Its form is of a sort that usually isn't the lowest at this charge.", "r²SCAN": -0.02}, {"member": "cell 6, site 130", "note": "Its form is of a sort that usually isn't the lowest at this charge."}, {"member": "cell 6, site 135", "note": "Its form is of a sort that usually isn't the lowest at this charge."}, {"member": "cell 6, site 146", "note": "Its form is of a sort that usually isn't the lowest at this charge."}, {"member": "cell 7, site 103", "note": "Its form leaves a lasting rearrangement of the film. Its form is of a sort that usually isn't the lowest at this charge.", "r²SCAN": 0.03}, {"member": "cell 7, site 108", "note": "Its form is of a sort that usually isn't the lowest at this charge.", "r²SCAN": -0.03}, {"member": "cell 7, site 140", "note": "Its form is of a sort that usually isn't the lowest at this charge."}, {"member": "cell 7, site 91", "note": "Its form is of a sort that usually isn't the lowest at this charge.", "r²SCAN": 0.05}]}, {"quantity": "the change from the perfect film in the number of the cell's O with an initial-state shift of over +0.8 eV at charge −1", "methods_and_checks": ["Plane-wave PAW DFT in VASP 6.6.1, with the potentials In_d, Ga_d_GW, Zn, O and H, at 450 eV, in a periodic amorphous cell of about 72 metal atoms, made self-consistent at the one k-point (¼, ¼, ¼). Each run begins with a rough one in PBEsol, which in a charged cell gives a BRMIX warning, as it starts from neutral atoms. Every run is a single point at a structure that r²SCAN relaxed in our DFT code, in a cell that a learned potential had quenched. A defect's structure is a minimum from a search about one site. It needn't be the lowest there, nor its charge the stable one. The cell has one defect for about 100 O, and a uniform background cancels any charge. Its O are matched to the perfect film's by the least movement, which also names any vacant site, and a distance from the defect is from the nearest of that site and its H. r²SCAN and LAK are meta-GGAs, and HSE06 is a screened hybrid. A shift is a core electron's binding energy, as XPS sees it, less its element's mean in the perfect cell. An initial-state shift has no hole, and is that of the depth of r²SCAN's 1s level, for the metals too. A shift with the hole comes from the cost in total energy of taking an electron from one atom's O 1s, In 3d, Ga 2p or Zn 2p shell and out of the cell, while the valence electrons relax, without spin, and the atoms and the other core electrons are held. That cost less the 1s level's depth is set against its mean over eight O, or two atoms of that metal, drawn at random from the perfect cell, and the difference is added to the initial-state shift. A defect's cell is aligned with the perfect one on the levels of the half of the atoms that lie furthest from the defect. The atoms described are any hydroxyl's O, the nearest metal to any H on metal and, where electrons are trapped, the nearby metal or pair of metals whose spheres gain most s electrons in r²SCAN. Beside an H, those must also match the metals that hold the electrons in our DFT code. If that leaves no O or no metal, the most changed one is added, which is that within 4 Å whose 1s level the defect moves most, up or down. In, Ga and Zn count as bonded to O within 2.65, 2.35 and 2.5 Å, and to H within 2.45, 2.2 and 2.25, and H to O within 1.3. An initial-state shift can have the wrong sign beside a defect: in our first 450 or so defects, r²SCAN's hole added 0.4 to 1.0 eV at a hydroxyl, and took 0.3 to 1.0 eV from a metal with trapped electrons, 0.2 ± 0.1 from a hydride's metal and 0.1 ± 0.2 from an O beside a vacancy. Beside a charged defect that was alone, with no free carriers, the shifts would be roughly 0.2 eV higher for each positive charge and lower for each negative one, which can be 100% of them, and that isn't added. The few drawn atoms leave the zero of the shifts with a hole unsure by about 0.04 eV, or 8% of a shift of 0.5 eV. In five defects' cells, a cutoff of 600 eV or four k-points moved r²SCAN's shifts by at most 0.01 eV, or 2% of their mean size. Between gases, such shifts were within about 5% of those of PySCF with all electrons, though each metal had only two or three gases. No larger cell was tried, and no second code has repeated a film. Against hydroxyls' measured O 1s shifts in eight crystalline hydroxides and oxyhydroxides, r²SCAN's were 14% (0.16 eV) off on average, mostly too small, which passes our bar of 25%. LAK's and HSE06's were 12% off. In amorphous InGaZnO₄, ZnGa₂O₄ and ZnAl₂O₄, seven separations of O 1s from a metal's line, less the same in that metal's own oxide, were 92% (0.23 eV) off in r²SCAN, which misses that bar, though the sources themselves scatter by 0.1 to 0.3 eV. The shifts of metal–metal bonds in GaSe and InSe had the right sign and were 33% too small, but are too few for a test. No shift at a vacancy or a hydride was checked."], "members": [{"member": "cell 1, site 131", "note": "Its form leaves a lasting rearrangement of the film. Its form is of a sort that usually isn't the lowest at this charge.", "r²SCAN": 0.0}, {"member": "cell 1, site 143", "note": "Its form is of a sort that usually isn't the lowest at this charge.", "r²SCAN": 0.0}, {"member": "cell 1, site 154", "note": "Its form is shallow in r²SCAN, and may ionise in a larger cell. Its form is of a sort that usually isn't the lowest at this charge.", "r²SCAN": 0.0}, {"member": "cell 1, site 98", "note": "Its form is of a sort that usually isn't the lowest at this charge.", "r²SCAN": 0.0}, {"member": "cell 2, site 115", "note": "Its form leaves a lasting rearrangement of the film. Its form is of a sort that usually isn't the lowest at this charge. Its form relaxes to another structure in HSE06.", "r²SCAN": 0.0}, {"member": "cell 2, site 138", "note": "Its form is of a sort that usually isn't the lowest at this charge. Its form relaxes to another structure in HSE06.", "r²SCAN": 0.0}, {"member": "cell 2, site 94", "note": "Its form leaves a lasting rearrangement of the film. Its form is of a sort that usually isn't the lowest at this charge.", "r²SCAN": 0.0}, {"member": "cell 2, site 96", "note": "Its form is of a sort that usually isn't the lowest at this charge.", "r²SCAN": 0.0}, {"member": "cell 3, site 136", "note": "Its form is of a sort that usually isn't the lowest at this charge.", "r²SCAN": 0.0}, {"member": "cell 3, site 138", "note": "Its form is of a sort that usually isn't the lowest at this charge.", "r²SCAN": 0.0}, {"member": "cell 3, site 80", "note": "Its form leaves a lasting rearrangement of the film. Its form is of a sort that usually isn't the lowest at this charge.", "r²SCAN": 0.0}, {"member": "cell 3, site 97", "note": "Its form is of a sort that usually isn't the lowest at this charge.", "r²SCAN": 0.0}, {"member": "cell 4, site 102", "note": "Its form is of a sort that usually isn't the lowest at this charge.", "r²SCAN": 0.0}, {"member": "cell 4, site 141", "note": "Its form leaves a lasting rearrangement of the film. Its form is of a sort that usually isn't the lowest at this charge.", "r²SCAN": 0.0}, {"member": "cell 4, site 146", "note": "Its form is of a sort that usually isn't the lowest at this charge.", "r²SCAN": 0.0}, {"member": "cell 4, site 88", "note": "Its form is of a sort that usually isn't the lowest at this charge.", "r²SCAN": 0.0}, {"member": "cell 5, site 111", "note": "Its form is of a sort that usually isn't the lowest at this charge.", "r²SCAN": 0.0}, {"member": "cell 5, site 127", "note": "Its form leaves a lasting rearrangement of the film. Its form is of a sort that usually isn't the lowest at this charge.", "r²SCAN": 0.0}, {"member": "cell 5, site 74", "note": "Its form is of a sort that usually isn't the lowest at this charge.", "r²SCAN": 0.0}, {"member": "cell 5, site 81", "note": "Its form is shallow in r²SCAN, and may ionise in a larger cell. Its form is of a sort that usually isn't the lowest at this charge.", "r²SCAN": 0.0}, {"member": "cell 6, site 117", "note": "Its form leaves a lasting rearrangement of the film. Its form is of a sort that usually isn't the lowest at this charge.", "r²SCAN": 0.0}, {"member": "cell 6, site 130", "note": "Its form is of a sort that usually isn't the lowest at this charge.", "r²SCAN": 0.0}, {"member": "cell 6, site 135", "note": "Its form is of a sort that usually isn't the lowest at this charge.", "r²SCAN": 0.0}, {"member": "cell 6, site 146", "note": "Its form is of a sort that usually isn't the lowest at this charge.", "r²SCAN": 0.0}, {"member": "cell 7, site 103", "note": "Its form leaves a lasting rearrangement of the film. Its form is of a sort that usually isn't the lowest at this charge.", "r²SCAN": 0.0}, {"member": "cell 7, site 108", "note": "Its form is of a sort that usually isn't the lowest at this charge.", "r²SCAN": 0.0}, {"member": "cell 7, site 140", "note": "Its form is of a sort that usually isn't the lowest at this charge.", "r²SCAN": 0.0}, {"member": "cell 7, site 91", "note": "Its form is of a sort that usually isn't the lowest at this charge.", "r²SCAN": 0.0}]}, {"quantity": "the change from the perfect film in the mean initial-state shift of the O other than a hydroxyl's within 4 Å of the defect at charge −1 (with two electrons trapped on metals), in eV", "methods_and_checks": ["Plane-wave PAW DFT in VASP 6.6.1, with the potentials In_d, Ga_d_GW, Zn, O and H, at 450 eV, in a periodic amorphous cell of about 72 metal atoms, made self-consistent at the one k-point (¼, ¼, ¼). Each run begins with a rough one in PBEsol, which in a charged cell gives a BRMIX warning, as it starts from neutral atoms. Every run is a single point at a structure that r²SCAN relaxed in our DFT code, in a cell that a learned potential had quenched. A defect's structure is a minimum from a search about one site. It needn't be the lowest there, nor its charge the stable one. The cell has one defect for about 100 O, and a uniform background cancels any charge. Its O are matched to the perfect film's by the least movement, which also names any vacant site, and a distance from the defect is from the nearest of that site and its H. r²SCAN and LAK are meta-GGAs, and HSE06 is a screened hybrid. A shift is a core electron's binding energy, as XPS sees it, less its element's mean in the perfect cell. An initial-state shift has no hole, and is that of the depth of r²SCAN's 1s level, for the metals too. A shift with the hole comes from the cost in total energy of taking an electron from one atom's O 1s, In 3d, Ga 2p or Zn 2p shell and out of the cell, while the valence electrons relax, without spin, and the atoms and the other core electrons are held. That cost less the 1s level's depth is set against its mean over eight O, or two atoms of that metal, drawn at random from the perfect cell, and the difference is added to the initial-state shift. A defect's cell is aligned with the perfect one on the levels of the half of the atoms that lie furthest from the defect. The atoms described are any hydroxyl's O, the nearest metal to any H on metal and, where electrons are trapped, the nearby metal or pair of metals whose spheres gain most s electrons in r²SCAN. Beside an H, those must also match the metals that hold the electrons in our DFT code. If that leaves no O or no metal, the most changed one is added, which is that within 4 Å whose 1s level the defect moves most, up or down. In, Ga and Zn count as bonded to O within 2.65, 2.35 and 2.5 Å, and to H within 2.45, 2.2 and 2.25, and H to O within 1.3. An initial-state shift can have the wrong sign beside a defect: in our first 450 or so defects, r²SCAN's hole added 0.4 to 1.0 eV at a hydroxyl, and took 0.3 to 1.0 eV from a metal with trapped electrons, 0.2 ± 0.1 from a hydride's metal and 0.1 ± 0.2 from an O beside a vacancy. Beside a charged defect that was alone, with no free carriers, the shifts would be roughly 0.2 eV higher for each positive charge and lower for each negative one, which can be 100% of them, and that isn't added. The few drawn atoms leave the zero of the shifts with a hole unsure by about 0.04 eV, or 8% of a shift of 0.5 eV. In five defects' cells, a cutoff of 600 eV or four k-points moved r²SCAN's shifts by at most 0.01 eV, or 2% of their mean size. Between gases, such shifts were within about 5% of those of PySCF with all electrons, though each metal had only two or three gases. No larger cell was tried, and no second code has repeated a film. Against hydroxyls' measured O 1s shifts in eight crystalline hydroxides and oxyhydroxides, r²SCAN's were 14% (0.16 eV) off on average, mostly too small, which passes our bar of 25%. LAK's and HSE06's were 12% off. In amorphous InGaZnO₄, ZnGa₂O₄ and ZnAl₂O₄, seven separations of O 1s from a metal's line, less the same in that metal's own oxide, were 92% (0.23 eV) off in r²SCAN, which misses that bar, though the sources themselves scatter by 0.1 to 0.3 eV. The shifts of metal–metal bonds in GaSe and InSe had the right sign and were 33% too small, but are too few for a test. No shift at a vacancy or a hydride was checked."], "members": [{"member": "cell 1, site 131", "note": "Its form is shallow in r²SCAN, and may ionise in a larger cell. Its form lies over another that a wider search found at its site. Its form is of a sort that in HSE06 is almost never as stable as charge +1, except in Ga-rich films with no In.", "r²SCAN": -0.27}, {"member": "cell 1, site 143", "note": "Its form is shallow in r²SCAN, and may ionise in a larger cell. Its form is of a sort that in HSE06 is almost never as stable as charge +1, except in Ga-rich films with no In.", "r²SCAN": -0.01}, {"member": "cell 1, site 154", "note": "Its form is shallow in r²SCAN, and may ionise in a larger cell. Its form is of a sort that in HSE06 is almost never as stable as charge +1, except in Ga-rich films with no In.", "r²SCAN": -0.03}, {"member": "cell 1, site 98", "note": "Its form leaves a lasting rearrangement of the film. Its form is of a sort that in HSE06 is almost never as stable as charge +1, except in Ga-rich films with no In.", "r²SCAN": -0.03}, {"member": "cell 2, site 115", "note": "Its form is shallow in r²SCAN, and may ionise in a larger cell. Its form leaves a lasting rearrangement of the film. Its form lies over another that a wider search found at its site. Its form is of a sort that in HSE06 is almost never as stable as charge +1, except in Ga-rich films with no In.", "r²SCAN": -0.08}, {"member": "cell 2, site 138", "note": "Its form is of a sort that in HSE06 is almost never as stable as charge +1, except in Ga-rich films with no In.", "r²SCAN": 0.0}, {"member": "cell 2, site 94", "note": "Its form is shallow in r²SCAN, and may ionise in a larger cell. Its form leaves a lasting rearrangement of the film. Its form lies over another that a wider search found at its site. Its form is of a sort that in HSE06 is almost never as stable as charge +1, except in Ga-rich films with no In."}, {"member": "cell 2, site 96", "note": "Its form is of a sort that in HSE06 is almost never as stable as charge +1, except in Ga-rich films with no In."}, {"member": "cell 3, site 136", "note": "Its form is shallow in r²SCAN, and may ionise in a larger cell. Its form leaves a lasting rearrangement of the film. Its form is of a sort that in HSE06 is almost never as stable as charge +1, except in Ga-rich films with no In.", "r²SCAN": -0.2}, {"member": "cell 3, site 138", "note": "Its form is shallow in r²SCAN, and may ionise in a larger cell. Its form is of a sort that in HSE06 is almost never as stable as charge +1, except in Ga-rich films with no In.", "r²SCAN": 0.03}, {"member": "cell 3, site 80", "note": "Its form is shallow in r²SCAN, and may ionise in a larger cell. Its form leaves a lasting rearrangement of the film. Its form is of a sort that in HSE06 is almost never as stable as charge +1, except in Ga-rich films with no In.", "r²SCAN": 0.11}, {"member": "cell 3, site 97", "note": "Its form is shallow in r²SCAN, and may ionise in a larger cell. Its form leaves a lasting rearrangement of the film. Its form is of a sort that in HSE06 is almost never as stable as charge +1, except in Ga-rich films with no In.", "r²SCAN": -0.07}, {"member": "cell 4, site 102", "note": "Its form is shallow in r²SCAN, and may ionise in a larger cell. Its form leaves a lasting rearrangement of the film. Its form is of a sort that in HSE06 is almost never as stable as charge +1, except in Ga-rich films with no In.", "r²SCAN": -0.17}, {"member": "cell 4, site 141", "note": "Its form is shallow in r²SCAN, and may ionise in a larger cell. Its form leaves a lasting rearrangement of the film. Its form is of a sort that in HSE06 is almost never as stable as charge +1, except in Ga-rich films with no In.", "r²SCAN": 0.01}, {"member": "cell 4, site 146", "note": "Its form is shallow in r²SCAN, and may ionise in a larger cell. Its form is of a sort that in HSE06 is almost never as stable as charge +1, except in Ga-rich films with no In.", "r²SCAN": -0.07}, {"member": "cell 4, site 88", "note": "Its form is shallow in r²SCAN, and may ionise in a larger cell. Its form lies over another that a wider search found at its site. Its form is of a sort that in HSE06 is almost never as stable as charge +1, except in Ga-rich films with no In.", "r²SCAN": 0.03}, {"member": "cell 5, site 111", "note": "Its form is shallow in r²SCAN, and may ionise in a larger cell. Its form leaves a lasting rearrangement of the film. Its form is of a sort that in HSE06 is almost never as stable as charge +1, except in Ga-rich films with no In.", "r²SCAN": -0.11}, {"member": "cell 5, site 127", "note": "Its form is shallow in r²SCAN, and may ionise in a larger cell. Its form leaves a lasting rearrangement of the film. Its form is of a sort that in HSE06 is almost never as stable as charge +1, except in Ga-rich films with no In.", "r²SCAN": 0.03}, {"member": "cell 5, site 74", "note": "Its form is shallow in r²SCAN, and may ionise in a larger cell. Its form leaves a lasting rearrangement of the film. Its form is of a sort that in HSE06 is almost never as stable as charge +1, except in Ga-rich films with no In.", "r²SCAN": -0.08}, {"member": "cell 5, site 81", "note": "Its form is shallow in r²SCAN, and may ionise in a larger cell. Its form lies over another that a wider search found at its site. Its form is of a sort that in HSE06 is almost never as stable as charge +1, except in Ga-rich films with no In.", "r²SCAN": -0.08}, {"member": "cell 5, site 81, from a search of the whole cell", "note": "Its form is shallow in r²SCAN, and may ionise in a larger cell. Its form leaves a lasting rearrangement of the film. Its form is of a sort that in HSE06 is almost never as stable as charge +1, except in Ga-rich films with no In."}, {"member": "cell 6, site 117", "note": "Its form is shallow in r²SCAN, and may ionise in a larger cell. Its form is of a sort that in HSE06 is almost never as stable as charge +1, except in Ga-rich films with no In.", "r²SCAN": 0.02}, {"member": "cell 6, site 130", "note": "Its form is shallow in r²SCAN, and may ionise in a larger cell. Its form lies over another that a wider search found at its site. Its form is of a sort that in HSE06 is almost never as stable as charge +1, except in Ga-rich films with no In.", "r²SCAN": -0.1}, {"member": "cell 6, site 135", "note": "Its form is shallow in r²SCAN, and may ionise in a larger cell. Its form leaves a lasting rearrangement of the film. Its form is of a sort that in HSE06 is almost never as stable as charge +1, except in Ga-rich films with no In.", "r²SCAN": 0.04}, {"member": "cell 6, site 146", "note": "Its form leaves a lasting rearrangement of the film. Its form is of a sort that in HSE06 is almost never as stable as charge +1, except in Ga-rich films with no In.", "r²SCAN": 0.07}, {"member": "cell 7, site 103", "note": "Its form is shallow in r²SCAN, and may ionise in a larger cell. Its form is of a sort that in HSE06 is almost never as stable as charge +1, except in Ga-rich films with no In.", "r²SCAN": -0.04}, {"member": "cell 7, site 108", "note": "Its form is shallow in r²SCAN, and may ionise in a larger cell. Its form leaves a lasting rearrangement of the film. Its form is of a sort that in HSE06 is almost never as stable as charge +1, except in Ga-rich films with no In."}, {"member": "cell 7, site 140", "note": "Its form is shallow in r²SCAN, and may ionise in a larger cell. Its form leaves a lasting rearrangement of the film. Its form is of a sort that in HSE06 is almost never as stable as charge +1, except in Ga-rich films with no In.", "r²SCAN": 0.02}, {"member": "cell 7, site 91", "note": "Its form leaves a lasting rearrangement of the film. Its form lies over another that a wider search found at its site. Its form is of a sort that in HSE06 is almost never as stable as charge +1, except in Ga-rich films with no In.", "r²SCAN": 0.07}]}, {"quantity": "the change from the perfect film in the number of the cell's O other than a hydroxyl's with an initial-state shift of over +0.8 eV at charge −1 (with two electrons trapped on metals)", "methods_and_checks": ["Plane-wave PAW DFT in VASP 6.6.1, with the potentials In_d, Ga_d_GW, Zn, O and H, at 450 eV, in a periodic amorphous cell of about 72 metal atoms, made self-consistent at the one k-point (¼, ¼, ¼). Each run begins with a rough one in PBEsol, which in a charged cell gives a BRMIX warning, as it starts from neutral atoms. Every run is a single point at a structure that r²SCAN relaxed in our DFT code, in a cell that a learned potential had quenched. A defect's structure is a minimum from a search about one site. It needn't be the lowest there, nor its charge the stable one. The cell has one defect for about 100 O, and a uniform background cancels any charge. Its O are matched to the perfect film's by the least movement, which also names any vacant site, and a distance from the defect is from the nearest of that site and its H. r²SCAN and LAK are meta-GGAs, and HSE06 is a screened hybrid. A shift is a core electron's binding energy, as XPS sees it, less its element's mean in the perfect cell. An initial-state shift has no hole, and is that of the depth of r²SCAN's 1s level, for the metals too. A shift with the hole comes from the cost in total energy of taking an electron from one atom's O 1s, In 3d, Ga 2p or Zn 2p shell and out of the cell, while the valence electrons relax, without spin, and the atoms and the other core electrons are held. That cost less the 1s level's depth is set against its mean over eight O, or two atoms of that metal, drawn at random from the perfect cell, and the difference is added to the initial-state shift. A defect's cell is aligned with the perfect one on the levels of the half of the atoms that lie furthest from the defect. The atoms described are any hydroxyl's O, the nearest metal to any H on metal and, where electrons are trapped, the nearby metal or pair of metals whose spheres gain most s electrons in r²SCAN. Beside an H, those must also match the metals that hold the electrons in our DFT code. If that leaves no O or no metal, the most changed one is added, which is that within 4 Å whose 1s level the defect moves most, up or down. In, Ga and Zn count as bonded to O within 2.65, 2.35 and 2.5 Å, and to H within 2.45, 2.2 and 2.25, and H to O within 1.3. An initial-state shift can have the wrong sign beside a defect: in our first 450 or so defects, r²SCAN's hole added 0.4 to 1.0 eV at a hydroxyl, and took 0.3 to 1.0 eV from a metal with trapped electrons, 0.2 ± 0.1 from a hydride's metal and 0.1 ± 0.2 from an O beside a vacancy. Beside a charged defect that was alone, with no free carriers, the shifts would be roughly 0.2 eV higher for each positive charge and lower for each negative one, which can be 100% of them, and that isn't added. The few drawn atoms leave the zero of the shifts with a hole unsure by about 0.04 eV, or 8% of a shift of 0.5 eV. In five defects' cells, a cutoff of 600 eV or four k-points moved r²SCAN's shifts by at most 0.01 eV, or 2% of their mean size. Between gases, such shifts were within about 5% of those of PySCF with all electrons, though each metal had only two or three gases. No larger cell was tried, and no second code has repeated a film. Against hydroxyls' measured O 1s shifts in eight crystalline hydroxides and oxyhydroxides, r²SCAN's were 14% (0.16 eV) off on average, mostly too small, which passes our bar of 25%. LAK's and HSE06's were 12% off. In amorphous InGaZnO₄, ZnGa₂O₄ and ZnAl₂O₄, seven separations of O 1s from a metal's line, less the same in that metal's own oxide, were 92% (0.23 eV) off in r²SCAN, which misses that bar, though the sources themselves scatter by 0.1 to 0.3 eV. The shifts of metal–metal bonds in GaSe and InSe had the right sign and were 33% too small, but are too few for a test. No shift at a vacancy or a hydride was checked."], "members": [{"member": "cell 1, site 131", "note": "Its form is shallow in r²SCAN, and may ionise in a larger cell. Its form lies over another that a wider search found at its site. Its form is of a sort that in HSE06 is almost never as stable as charge +1, except in Ga-rich films with no In.", "r²SCAN": 0.0}, {"member": "cell 1, site 143", "note": "Its form is shallow in r²SCAN, and may ionise in a larger cell. Its form is of a sort that in HSE06 is almost never as stable as charge +1, except in Ga-rich films with no In.", "r²SCAN": 0.0}, {"member": "cell 1, site 154", "note": "Its form is shallow in r²SCAN, and may ionise in a larger cell. Its form is of a sort that in HSE06 is almost never as stable as charge +1, except in Ga-rich films with no In.", "r²SCAN": 0.0}, {"member": "cell 1, site 98", "note": "Its form leaves a lasting rearrangement of the film. Its form is of a sort that in HSE06 is almost never as stable as charge +1, except in Ga-rich films with no In.", "r²SCAN": 0.0}, {"member": "cell 2, site 115", "note": "Its form is shallow in r²SCAN, and may ionise in a larger cell. Its form leaves a lasting rearrangement of the film. Its form lies over another that a wider search found at its site. Its form is of a sort that in HSE06 is almost never as stable as charge +1, except in Ga-rich films with no In.", "r²SCAN": 0.0}, {"member": "cell 2, site 138", "note": "Its form is of a sort that in HSE06 is almost never as stable as charge +1, except in Ga-rich films with no In.", "r²SCAN": 0.0}, {"member": "cell 2, site 94", "note": "Its form is shallow in r²SCAN, and may ionise in a larger cell. Its form leaves a lasting rearrangement of the film. Its form lies over another that a wider search found at its site. Its form is of a sort that in HSE06 is almost never as stable as charge +1, except in Ga-rich films with no In.", "r²SCAN": 1.0}, {"member": "cell 2, site 96", "note": "Its form is of a sort that in HSE06 is almost never as stable as charge +1, except in Ga-rich films with no In.", "r²SCAN": 0.0}, {"member": "cell 3, site 136", "note": "Its form is shallow in r²SCAN, and may ionise in a larger cell. Its form leaves a lasting rearrangement of the film. Its form is of a sort that in HSE06 is almost never as stable as charge +1, except in Ga-rich films with no In.", "r²SCAN": 0.0}, {"member": "cell 3, site 138", "note": "Its form is shallow in r²SCAN, and may ionise in a larger cell. Its form is of a sort that in HSE06 is almost never as stable as charge +1, except in Ga-rich films with no In.", "r²SCAN": 0.0}, {"member": "cell 3, site 80", "note": "Its form is shallow in r²SCAN, and may ionise in a larger cell. Its form leaves a lasting rearrangement of the film. Its form is of a sort that in HSE06 is almost never as stable as charge +1, except in Ga-rich films with no In.", "r²SCAN": 0.0}, {"member": "cell 3, site 97", "note": "Its form is shallow in r²SCAN, and may ionise in a larger cell. Its form leaves a lasting rearrangement of the film. Its form is of a sort that in HSE06 is almost never as stable as charge +1, except in Ga-rich films with no In.", "r²SCAN": 0.0}, {"member": "cell 4, site 102", "note": "Its form is shallow in r²SCAN, and may ionise in a larger cell. Its form leaves a lasting rearrangement of the film. Its form is of a sort that in HSE06 is almost never as stable as charge +1, except in Ga-rich films with no In.", "r²SCAN": 0.0}, {"member": "cell 4, site 141", "note": "Its form is shallow in r²SCAN, and may ionise in a larger cell. Its form leaves a lasting rearrangement of the film. Its form is of a sort that in HSE06 is almost never as stable as charge +1, except in Ga-rich films with no In.", "r²SCAN": 0.0}, {"member": "cell 4, site 146", "note": "Its form is shallow in r²SCAN, and may ionise in a larger cell. Its form is of a sort that in HSE06 is almost never as stable as charge +1, except in Ga-rich films with no In.", "r²SCAN": 0.0}, {"member": "cell 4, site 88", "note": "Its form is shallow in r²SCAN, and may ionise in a larger cell. Its form lies over another that a wider search found at its site. Its form is of a sort that in HSE06 is almost never as stable as charge +1, except in Ga-rich films with no In.", "r²SCAN": 0.0}, {"member": "cell 5, site 111", "note": "Its form is shallow in r²SCAN, and may ionise in a larger cell. Its form leaves a lasting rearrangement of the film. Its form is of a sort that in HSE06 is almost never as stable as charge +1, except in Ga-rich films with no In.", "r²SCAN": 0.0}, {"member": "cell 5, site 127", "note": "Its form is shallow in r²SCAN, and may ionise in a larger cell. Its form leaves a lasting rearrangement of the film. Its form is of a sort that in HSE06 is almost never as stable as charge +1, except in Ga-rich films with no In.", "r²SCAN": 1.0}, {"member": "cell 5, site 74", "note": "Its form is shallow in r²SCAN, and may ionise in a larger cell. Its form leaves a lasting rearrangement of the film. Its form is of a sort that in HSE06 is almost never as stable as charge +1, except in Ga-rich films with no In.", "r²SCAN": 0.0}, {"member": "cell 5, site 81", "note": "Its form is shallow in r²SCAN, and may ionise in a larger cell. Its form lies over another that a wider search found at its site. Its form is of a sort that in HSE06 is almost never as stable as charge +1, except in Ga-rich films with no In.", "r²SCAN": 0.0}, {"member": "cell 5, site 81, from a search of the whole cell", "note": "Its form is shallow in r²SCAN, and may ionise in a larger cell. Its form leaves a lasting rearrangement of the film. Its form is of a sort that in HSE06 is almost never as stable as charge +1, except in Ga-rich films with no In.", "r²SCAN": 1.0}, {"member": "cell 6, site 117", "note": "Its form is shallow in r²SCAN, and may ionise in a larger cell. Its form is of a sort that in HSE06 is almost never as stable as charge +1, except in Ga-rich films with no In.", "r²SCAN": 0.0}, {"member": "cell 6, site 130", "note": "Its form is shallow in r²SCAN, and may ionise in a larger cell. Its form lies over another that a wider search found at its site. Its form is of a sort that in HSE06 is almost never as stable as charge +1, except in Ga-rich films with no In.", "r²SCAN": 0.0}, {"member": "cell 6, site 135", "note": "Its form is shallow in r²SCAN, and may ionise in a larger cell. Its form leaves a lasting rearrangement of the film. Its form is of a sort that in HSE06 is almost never as stable as charge +1, except in Ga-rich films with no In.", "r²SCAN": 0.0}, {"member": "cell 6, site 146", "note": "Its form leaves a lasting rearrangement of the film. Its form is of a sort that in HSE06 is almost never as stable as charge +1, except in Ga-rich films with no In.", "r²SCAN": 0.0}, {"member": "cell 7, site 103", "note": "Its form is shallow in r²SCAN, and may ionise in a larger cell. Its form is of a sort that in HSE06 is almost never as stable as charge +1, except in Ga-rich films with no In.", "r²SCAN": 0.0}, {"member": "cell 7, site 108", "note": "Its form is shallow in r²SCAN, and may ionise in a larger cell. Its form leaves a lasting rearrangement of the film. Its form is of a sort that in HSE06 is almost never as stable as charge +1, except in Ga-rich films with no In.", "r²SCAN": 0.0}, {"member": "cell 7, site 140", "note": "Its form is shallow in r²SCAN, and may ionise in a larger cell. Its form leaves a lasting rearrangement of the film. Its form is of a sort that in HSE06 is almost never as stable as charge +1, except in Ga-rich films with no In.", "r²SCAN": 0.0}, {"member": "cell 7, site 91", "note": "Its form leaves a lasting rearrangement of the film. Its form lies over another that a wider search found at its site. Its form is of a sort that in HSE06 is almost never as stable as charge +1, except in Ga-rich films with no In.", "r²SCAN": 0.0}]}, {"quantity": "the change from the perfect film in the mean initial-state shift of the O other than a hydroxyl's within 4 Å of the defect at charge +1, in eV", "methods_and_checks": ["Plane-wave PAW DFT in VASP 6.6.1, with the potentials In_d, Ga_d_GW, Zn, O and H, at 450 eV, in a periodic amorphous cell of about 72 metal atoms, made self-consistent at the one k-point (¼, ¼, ¼). Each run begins with a rough one in PBEsol, which in a charged cell gives a BRMIX warning, as it starts from neutral atoms. Every run is a single point at a structure that r²SCAN relaxed in our DFT code, in a cell that a learned potential had quenched. A defect's structure is a minimum from a search about one site. It needn't be the lowest there, nor its charge the stable one. The cell has one defect for about 100 O, and a uniform background cancels any charge. Its O are matched to the perfect film's by the least movement, which also names any vacant site, and a distance from the defect is from the nearest of that site and its H. r²SCAN and LAK are meta-GGAs, and HSE06 is a screened hybrid. A shift is a core electron's binding energy, as XPS sees it, less its element's mean in the perfect cell. An initial-state shift has no hole, and is that of the depth of r²SCAN's 1s level, for the metals too. A shift with the hole comes from the cost in total energy of taking an electron from one atom's O 1s, In 3d, Ga 2p or Zn 2p shell and out of the cell, while the valence electrons relax, without spin, and the atoms and the other core electrons are held. That cost less the 1s level's depth is set against its mean over eight O, or two atoms of that metal, drawn at random from the perfect cell, and the difference is added to the initial-state shift. A defect's cell is aligned with the perfect one on the levels of the half of the atoms that lie furthest from the defect. The atoms described are any hydroxyl's O, the nearest metal to any H on metal and, where electrons are trapped, the nearby metal or pair of metals whose spheres gain most s electrons in r²SCAN. Beside an H, those must also match the metals that hold the electrons in our DFT code. If that leaves no O or no metal, the most changed one is added, which is that within 4 Å whose 1s level the defect moves most, up or down. In, Ga and Zn count as bonded to O within 2.65, 2.35 and 2.5 Å, and to H within 2.45, 2.2 and 2.25, and H to O within 1.3. An initial-state shift can have the wrong sign beside a defect: in our first 450 or so defects, r²SCAN's hole added 0.4 to 1.0 eV at a hydroxyl, and took 0.3 to 1.0 eV from a metal with trapped electrons, 0.2 ± 0.1 from a hydride's metal and 0.1 ± 0.2 from an O beside a vacancy. Beside a charged defect that was alone, with no free carriers, the shifts would be roughly 0.2 eV higher for each positive charge and lower for each negative one, which can be 100% of them, and that isn't added. The few drawn atoms leave the zero of the shifts with a hole unsure by about 0.04 eV, or 8% of a shift of 0.5 eV. In five defects' cells, a cutoff of 600 eV or four k-points moved r²SCAN's shifts by at most 0.01 eV, or 2% of their mean size. Between gases, such shifts were within about 5% of those of PySCF with all electrons, though each metal had only two or three gases. No larger cell was tried, and no second code has repeated a film. Against hydroxyls' measured O 1s shifts in eight crystalline hydroxides and oxyhydroxides, r²SCAN's were 14% (0.16 eV) off on average, mostly too small, which passes our bar of 25%. LAK's and HSE06's were 12% off. In amorphous InGaZnO₄, ZnGa₂O₄ and ZnAl₂O₄, seven separations of O 1s from a metal's line, less the same in that metal's own oxide, were 92% (0.23 eV) off in r²SCAN, which misses that bar, though the sources themselves scatter by 0.1 to 0.3 eV. The shifts of metal–metal bonds in GaSe and InSe had the right sign and were 33% too small, but are too few for a test. No shift at a vacancy or a hydride was checked."], "members": [{"member": "cell 1, site 131"}, {"member": "cell 1, site 143"}, {"member": "cell 1, site 154"}, {"member": "cell 1, site 98", "note": "Its form lies over another that a wider search found at its site."}, {"member": "cell 2, site 115"}, {"member": "cell 2, site 138", "note": "Its form relaxes to another structure in HSE06.", "r²SCAN": -0.02}, {"member": "cell 2, site 94", "note": "Its form leaves a lasting rearrangement of the film."}, {"member": "cell 2, site 96", "note": "Its form lies over another that a wider search found at its site.", "r²SCAN": 0.11}, {"member": "cell 3, site 136"}, {"member": "cell 3, site 138", "r²SCAN": 0.05}, {"member": "cell 3, site 80", "r²SCAN": 0.08}, {"member": "cell 3, site 97", "note": "Its form lies over another that a wider search found at its site.", "r²SCAN": 0.06}, {"member": "cell 4, site 102", "r²SCAN": 0.04}, {"member": "cell 4, site 141", "r²SCAN": 0.01}, {"member": "cell 4, site 146", "r²SCAN": 0.02}, {"member": "cell 4, site 88"}, {"member": "cell 5, site 111", "note": "Its form leaves a lasting rearrangement of the film.", "r²SCAN": -0.05}, {"member": "cell 5, site 127", "note": "Its form lies over another that a wider search found at its site.", "r²SCAN": 0.1}, {"member": "cell 5, site 74"}, {"member": "cell 6, site 117", "r²SCAN": 0.06}, {"member": "cell 6, site 130", "r²SCAN": 0.19}, {"member": "cell 6, site 135", "r²SCAN": 0.18}, {"member": "cell 6, site 146", "note": "Its form leaves a lasting rearrangement of the film.", "r²SCAN": 0.08}, {"member": "cell 7, site 103", "note": "Its form leaves a lasting rearrangement of the film.", "r²SCAN": -0.2}, {"member": "cell 7, site 108", "r²SCAN": 0.1}, {"member": "cell 7, site 140", "note": "Its form leaves a lasting rearrangement of the film.", "r²SCAN": -0.01}, {"member": "cell 7, site 91", "r²SCAN": 0.07}]}, {"quantity": "the change from the perfect film in the number of the cell's O other than a hydroxyl's with an initial-state shift of over +0.8 eV at charge +1", "methods_and_checks": ["Plane-wave PAW DFT in VASP 6.6.1, with the potentials In_d, Ga_d_GW, Zn, O and H, at 450 eV, in a periodic amorphous cell of about 72 metal atoms, made self-consistent at the one k-point (¼, ¼, ¼). Each run begins with a rough one in PBEsol, which in a charged cell gives a BRMIX warning, as it starts from neutral atoms. Every run is a single point at a structure that r²SCAN relaxed in our DFT code, in a cell that a learned potential had quenched. A defect's structure is a minimum from a search about one site. It needn't be the lowest there, nor its charge the stable one. The cell has one defect for about 100 O, and a uniform background cancels any charge. Its O are matched to the perfect film's by the least movement, which also names any vacant site, and a distance from the defect is from the nearest of that site and its H. r²SCAN and LAK are meta-GGAs, and HSE06 is a screened hybrid. A shift is a core electron's binding energy, as XPS sees it, less its element's mean in the perfect cell. An initial-state shift has no hole, and is that of the depth of r²SCAN's 1s level, for the metals too. A shift with the hole comes from the cost in total energy of taking an electron from one atom's O 1s, In 3d, Ga 2p or Zn 2p shell and out of the cell, while the valence electrons relax, without spin, and the atoms and the other core electrons are held. That cost less the 1s level's depth is set against its mean over eight O, or two atoms of that metal, drawn at random from the perfect cell, and the difference is added to the initial-state shift. A defect's cell is aligned with the perfect one on the levels of the half of the atoms that lie furthest from the defect. The atoms described are any hydroxyl's O, the nearest metal to any H on metal and, where electrons are trapped, the nearby metal or pair of metals whose spheres gain most s electrons in r²SCAN. Beside an H, those must also match the metals that hold the electrons in our DFT code. If that leaves no O or no metal, the most changed one is added, which is that within 4 Å whose 1s level the defect moves most, up or down. In, Ga and Zn count as bonded to O within 2.65, 2.35 and 2.5 Å, and to H within 2.45, 2.2 and 2.25, and H to O within 1.3. An initial-state shift can have the wrong sign beside a defect: in our first 450 or so defects, r²SCAN's hole added 0.4 to 1.0 eV at a hydroxyl, and took 0.3 to 1.0 eV from a metal with trapped electrons, 0.2 ± 0.1 from a hydride's metal and 0.1 ± 0.2 from an O beside a vacancy. Beside a charged defect that was alone, with no free carriers, the shifts would be roughly 0.2 eV higher for each positive charge and lower for each negative one, which can be 100% of them, and that isn't added. The few drawn atoms leave the zero of the shifts with a hole unsure by about 0.04 eV, or 8% of a shift of 0.5 eV. In five defects' cells, a cutoff of 600 eV or four k-points moved r²SCAN's shifts by at most 0.01 eV, or 2% of their mean size. Between gases, such shifts were within about 5% of those of PySCF with all electrons, though each metal had only two or three gases. No larger cell was tried, and no second code has repeated a film. Against hydroxyls' measured O 1s shifts in eight crystalline hydroxides and oxyhydroxides, r²SCAN's were 14% (0.16 eV) off on average, mostly too small, which passes our bar of 25%. LAK's and HSE06's were 12% off. In amorphous InGaZnO₄, ZnGa₂O₄ and ZnAl₂O₄, seven separations of O 1s from a metal's line, less the same in that metal's own oxide, were 92% (0.23 eV) off in r²SCAN, which misses that bar, though the sources themselves scatter by 0.1 to 0.3 eV. The shifts of metal–metal bonds in GaSe and InSe had the right sign and were 33% too small, but are too few for a test. No shift at a vacancy or a hydride was checked."], "members": [{"member": "cell 1, site 131", "r²SCAN": 0.0}, {"member": "cell 1, site 143", "r²SCAN": 0.0}, {"member": "cell 1, site 154", "r²SCAN": 0.0}, {"member": "cell 1, site 98", "note": "Its form lies over another that a wider search found at its site.", "r²SCAN": 0.0}, {"member": "cell 2, site 115", "r²SCAN": 0.0}, {"member": "cell 2, site 138", "note": "Its form relaxes to another structure in HSE06.", "r²SCAN": 0.0}, {"member": "cell 2, site 94", "note": "Its form leaves a lasting rearrangement of the film.", "r²SCAN": 2.0}, {"member": "cell 2, site 96", "note": "Its form lies over another that a wider search found at its site.", "r²SCAN": 0.0}, {"member": "cell 3, site 136", "r²SCAN": 0.0}, {"member": "cell 3, site 138", "r²SCAN": 0.0}, {"member": "cell 3, site 80", "r²SCAN": 0.0}, {"member": "cell 3, site 97", "note": "Its form lies over another that a wider search found at its site.", "r²SCAN": 0.0}, {"member": "cell 4, site 102", "r²SCAN": 0.0}, {"member": "cell 4, site 141", "r²SCAN": 0.0}, {"member": "cell 4, site 146", "r²SCAN": 0.0}, {"member": "cell 4, site 88", "r²SCAN": 0.0}, {"member": "cell 5, site 111", "note": "Its form leaves a lasting rearrangement of the film.", "r²SCAN": 0.0}, {"member": "cell 5, site 127", "note": "Its form lies over another that a wider search found at its site.", "r²SCAN": 0.0}, {"member": "cell 5, site 74", "r²SCAN": 0.0}, {"member": "cell 6, site 117", "r²SCAN": 0.0}, {"member": "cell 6, site 130", "r²SCAN": 0.0}, {"member": "cell 6, site 135", "r²SCAN": 0.0}, {"member": "cell 6, site 146", "note": "Its form leaves a lasting rearrangement of the film.", "r²SCAN": 0.0}, {"member": "cell 7, site 103", "note": "Its form leaves a lasting rearrangement of the film.", "r²SCAN": 0.0}, {"member": "cell 7, site 108", "r²SCAN": 0.0}, {"member": "cell 7, site 140", "note": "Its form leaves a lasting rearrangement of the film.", "r²SCAN": 0.0}, {"member": "cell 7, site 91", "r²SCAN": 0.0}]}, {"quantity": "the In 3d shift of the most changed metal within 4 Å at charge +1, with the hole, in eV", "methods_and_checks": ["Plane-wave PAW DFT in VASP 6.6.1, with the potentials In_d, Ga_d_GW, Zn, O and H, at 450 eV, in a periodic amorphous cell of about 72 metal atoms, made self-consistent at the one k-point (¼, ¼, ¼). Each run begins with a rough one in PBEsol, which in a charged cell gives a BRMIX warning, as it starts from neutral atoms. Every run is a single point at a structure that r²SCAN relaxed in our DFT code, in a cell that a learned potential had quenched. A defect's structure is a minimum from a search about one site. It needn't be the lowest there, nor its charge the stable one. The cell has one defect for about 100 O, and a uniform background cancels any charge. Its O are matched to the perfect film's by the least movement, which also names any vacant site, and a distance from the defect is from the nearest of that site and its H. r²SCAN and LAK are meta-GGAs, and HSE06 is a screened hybrid. A shift is a core electron's binding energy, as XPS sees it, less its element's mean in the perfect cell. An initial-state shift has no hole, and is that of the depth of r²SCAN's 1s level, for the metals too. A shift with the hole comes from the cost in total energy of taking an electron from one atom's O 1s, In 3d, Ga 2p or Zn 2p shell and out of the cell, while the valence electrons relax, without spin, and the atoms and the other core electrons are held. That cost less the 1s level's depth is set against its mean over eight O, or two atoms of that metal, drawn at random from the perfect cell, and the difference is added to the initial-state shift. A defect's cell is aligned with the perfect one on the levels of the half of the atoms that lie furthest from the defect. The atoms described are any hydroxyl's O, the nearest metal to any H on metal and, where electrons are trapped, the nearby metal or pair of metals whose spheres gain most s electrons in r²SCAN. Beside an H, those must also match the metals that hold the electrons in our DFT code. If that leaves no O or no metal, the most changed one is added, which is that within 4 Å whose 1s level the defect moves most, up or down. In, Ga and Zn count as bonded to O within 2.65, 2.35 and 2.5 Å, and to H within 2.45, 2.2 and 2.25, and H to O within 1.3. An initial-state shift can have the wrong sign beside a defect: in our first 450 or so defects, r²SCAN's hole added 0.4 to 1.0 eV at a hydroxyl, and took 0.3 to 1.0 eV from a metal with trapped electrons, 0.2 ± 0.1 from a hydride's metal and 0.1 ± 0.2 from an O beside a vacancy. Beside a charged defect that was alone, with no free carriers, the shifts would be roughly 0.2 eV higher for each positive charge and lower for each negative one, which can be 100% of them, and that isn't added. The few drawn atoms leave the zero of the shifts with a hole unsure by about 0.04 eV, or 8% of a shift of 0.5 eV. In five defects' cells, a cutoff of 600 eV or four k-points moved r²SCAN's shifts by at most 0.01 eV, or 2% of their mean size. Between gases, such shifts were within about 5% of those of PySCF with all electrons, though each metal had only two or three gases. No larger cell was tried, and no second code has repeated a film. Against hydroxyls' measured O 1s shifts in eight crystalline hydroxides and oxyhydroxides, r²SCAN's were 14% (0.16 eV) off on average, mostly too small, which passes our bar of 25%. LAK's and HSE06's were 12% off. In amorphous InGaZnO₄, ZnGa₂O₄ and ZnAl₂O₄, seven separations of O 1s from a metal's line, less the same in that metal's own oxide, were 92% (0.23 eV) off in r²SCAN, which misses that bar, though the sources themselves scatter by 0.1 to 0.3 eV. The shifts of metal–metal bonds in GaSe and InSe had the right sign and were 33% too small, but are too few for a test. No shift at a vacancy or a hydride was checked."], "members": [{"r²SCAN": -0.02, "LAK": 0.0, "HSE06": -0.02}, {"member": "cell 1, site 154, In 14 (5 O)", "r²SCAN": 0.05, "LAK": 0.07, "HSE06": 0.07}, {"member": "cell 2, site 96, In 18 (5 O)", "note": "Its form lies over another that a wider search found at its site.", "r²SCAN": 0.46}, {"member": "cell 5, site 111, In 0 (5 O)", "note": "Its form leaves a lasting rearrangement of the film.", "HSE06": 0.17}, {"member": "cell 6, site 146, In 18 (5 O)", "note": "Its form leaves a lasting rearrangement of the film.", "r²SCAN": 0.19, "LAK": 0.22, "HSE06": 0.23}]}, {"quantity": "the In 3d shift of a metal with a share of the trapped electrons at charge −1 (with two electrons trapped on metals), with the hole, in eV", "methods_and_checks": ["Plane-wave PAW DFT in VASP 6.6.1, with the potentials In_d, Ga_d_GW, Zn, O and H, at 450 eV, in a periodic amorphous cell of about 72 metal atoms, made self-consistent at the one k-point (¼, ¼, ¼). Each run begins with a rough one in PBEsol, which in a charged cell gives a BRMIX warning, as it starts from neutral atoms. Every run is a single point at a structure that r²SCAN relaxed in our DFT code, in a cell that a learned potential had quenched. A defect's structure is a minimum from a search about one site. It needn't be the lowest there, nor its charge the stable one. The cell has one defect for about 100 O, and a uniform background cancels any charge. Its O are matched to the perfect film's by the least movement, which also names any vacant site, and a distance from the defect is from the nearest of that site and its H. r²SCAN and LAK are meta-GGAs, and HSE06 is a screened hybrid. A shift is a core electron's binding energy, as XPS sees it, less its element's mean in the perfect cell. An initial-state shift has no hole, and is that of the depth of r²SCAN's 1s level, for the metals too. A shift with the hole comes from the cost in total energy of taking an electron from one atom's O 1s, In 3d, Ga 2p or Zn 2p shell and out of the cell, while the valence electrons relax, without spin, and the atoms and the other core electrons are held. That cost less the 1s level's depth is set against its mean over eight O, or two atoms of that metal, drawn at random from the perfect cell, and the difference is added to the initial-state shift. A defect's cell is aligned with the perfect one on the levels of the half of the atoms that lie furthest from the defect. The atoms described are any hydroxyl's O, the nearest metal to any H on metal and, where electrons are trapped, the nearby metal or pair of metals whose spheres gain most s electrons in r²SCAN. Beside an H, those must also match the metals that hold the electrons in our DFT code. If that leaves no O or no metal, the most changed one is added, which is that within 4 Å whose 1s level the defect moves most, up or down. In, Ga and Zn count as bonded to O within 2.65, 2.35 and 2.5 Å, and to H within 2.45, 2.2 and 2.25, and H to O within 1.3. An initial-state shift can have the wrong sign beside a defect: in our first 450 or so defects, r²SCAN's hole added 0.4 to 1.0 eV at a hydroxyl, and took 0.3 to 1.0 eV from a metal with trapped electrons, 0.2 ± 0.1 from a hydride's metal and 0.1 ± 0.2 from an O beside a vacancy. Beside a charged defect that was alone, with no free carriers, the shifts would be roughly 0.2 eV higher for each positive charge and lower for each negative one, which can be 100% of them, and that isn't added. The few drawn atoms leave the zero of the shifts with a hole unsure by about 0.04 eV, or 8% of a shift of 0.5 eV. In five defects' cells, a cutoff of 600 eV or four k-points moved r²SCAN's shifts by at most 0.01 eV, or 2% of their mean size. Between gases, such shifts were within about 5% of those of PySCF with all electrons, though each metal had only two or three gases. No larger cell was tried, and no second code has repeated a film. Against hydroxyls' measured O 1s shifts in eight crystalline hydroxides and oxyhydroxides, r²SCAN's were 14% (0.16 eV) off on average, mostly too small, which passes our bar of 25%. LAK's and HSE06's were 12% off. In amorphous InGaZnO₄, ZnGa₂O₄ and ZnAl₂O₄, seven separations of O 1s from a metal's line, less the same in that metal's own oxide, were 92% (0.23 eV) off in r²SCAN, which misses that bar, though the sources themselves scatter by 0.1 to 0.3 eV. The shifts of metal–metal bonds in GaSe and InSe had the right sign and were 33% too small, but are too few for a test. No shift at a vacancy or a hydride was checked."], "members": [{"note": "Its form is shallow in r²SCAN, and may ionise in a larger cell. Its form lies over another that a wider search found at its site. Its form is of a sort that in HSE06 is almost never as stable as charge +1, except in Ga-rich films with no In.", "r²SCAN": -0.38, "LAK": -0.38, "HSE06": -0.46}, {"member": "cell 1, site 143, In 13 (5 O)", "note": "Its form is shallow in r²SCAN, and may ionise in a larger cell. Its form is of a sort that in HSE06 is almost never as stable as charge +1, except in Ga-rich films with no In.", "r²SCAN": -0.21, "LAK": -0.2, "HSE06": -0.26}, {"member": "cell 1, site 154, In 20 (4 O)", "note": "Its form is shallow in r²SCAN, and may ionise in a larger cell. Its form is of a sort that in HSE06 is almost never as stable as charge +1, except in Ga-rich films with no In.", "r²SCAN": -0.34, "HSE06": -0.43}, {"member": "cell 1, site 98, In 16 (3 O)", "note": "Its form leaves a lasting rearrangement of the film. Its form is of a sort that in HSE06 is almost never as stable as charge +1, except in Ga-rich films with no In.", "r²SCAN": 0.26, "LAK": 0.3, "HSE06": 0.27}, {"note": "Its form is shallow in r²SCAN, and may ionise in a larger cell. Its form leaves a lasting rearrangement of the film. Its form lies over another that a wider search found at its site. Its form is of a sort that in HSE06 is almost never as stable as charge +1, except in Ga-rich films with no In.", "r²SCAN": -0.53, "LAK": -0.59, "HSE06": -0.63}, {"note": "Its form is shallow in r²SCAN, and may ionise in a larger cell. Its form leaves a lasting rearrangement of the film. Its form lies over another that a wider search found at its site. Its form is of a sort that in HSE06 is almost never as stable as charge +1, except in Ga-rich films with no In.", "r²SCAN": -0.46, "HSE06": -0.56}, {"member": "cell 2, site 138, In 14 (4 O)", "note": "Its form is of a sort that in HSE06 is almost never as stable as charge +1, except in Ga-rich films with no In.", "r²SCAN": 0.06, "LAK": 0.06, "HSE06": 0.01}, {"member": "cell 2, site 94, In 1 (4 O)", "note": "Its form is shallow in r²SCAN, and may ionise in a larger cell. Its form leaves a lasting rearrangement of the film. Its form lies over another that a wider search found at its site. Its form is of a sort that in HSE06 is almost never as stable as charge +1, except in Ga-rich films with no In.", "r²SCAN": -0.26, "LAK": -0.26, "HSE06": -0.34}, {"member": "cell 2, site 96, In 14 (3 O)", "note": "Its form is of a sort that in HSE06 is almost never as stable as charge +1, except in Ga-rich films with no In.", "r²SCAN": 0.03, "LAK": 0.02, "HSE06": -0.02}, {"member": "cell 3, site 138, In 2 (5 O)", "note": "Its form is shallow in r²SCAN, and may ionise in a larger cell. Its form is of a sort that in HSE06 is almost never as stable as charge +1, except in Ga-rich films with no In.", "r²SCAN": -0.4, "LAK": -0.46, "HSE06": -0.51}, {"member": "cell 3, site 138, In 5 (4 O)", "note": "Its form is shallow in r²SCAN, and may ionise in a larger cell. Its form is of a sort that in HSE06 is almost never as stable as charge +1, except in Ga-rich films with no In.", "r²SCAN": -0.57, "LAK": -0.65, "HSE06": -0.69}, {"member": "cell 3, site 80, In 22 (4 O)", "note": "Its form is shallow in r²SCAN, and may ionise in a larger cell. Its form leaves a lasting rearrangement of the film. Its form is of a sort that in HSE06 is almost never as stable as charge +1, except in Ga-rich films with no In.", "r²SCAN": -0.58, "LAK": -0.62, "HSE06": -0.69}, {"member": "cell 3, site 97, In 13 (3 O)", "note": "Its form is shallow in r²SCAN, and may ionise in a larger cell. Its form leaves a lasting rearrangement of the film. Its form is of a sort that in HSE06 is almost never as stable as charge +1, except in Ga-rich films with no In.", "LAK": -0.18}, {"member": "cell 3, site 97, In 5 (4 O)", "note": "Its form is shallow in r²SCAN, and may ionise in a larger cell. Its form leaves a lasting rearrangement of the film. Its form is of a sort that in HSE06 is almost never as stable as charge +1, except in Ga-rich films with no In."}, {"member": "cell 4, site 141, In 0 (3 O)", "note": "Its form is shallow in r²SCAN, and may ionise in a larger cell. Its form leaves a lasting rearrangement of the film. Its form is of a sort that in HSE06 is almost never as stable as charge +1, except in Ga-rich films with no In.", "HSE06": -0.59}, {"member": "cell 4, site 146, In 17 (4 O)", "note": "Its form is shallow in r²SCAN, and may ionise in a larger cell. Its form is of a sort that in HSE06 is almost never as stable as charge +1, except in Ga-rich films with no In.", "r²SCAN": -0.55, "LAK": -0.58, "HSE06": -0.69}, {"member": "cell 4, site 88, In 6 (3 O)", "note": "Its form is shallow in r²SCAN, and may ionise in a larger cell. Its form lies over another that a wider search found at its site. Its form is of a sort that in HSE06 is almost never as stable as charge +1, except in Ga-rich films with no In.", "r²SCAN": -0.62, "LAK": -0.67, "HSE06": -0.72}, {"member": "cell 5, site 111, In 8 (3 O)", "note": "Its form is shallow in r²SCAN, and may ionise in a larger cell. Its form leaves a lasting rearrangement of the film. Its form is of a sort that in HSE06 is almost never as stable as charge +1, except in Ga-rich films with no In.", "r²SCAN": -0.89, "LAK": -0.98, "HSE06": -1.0}, {"member": "cell 5, site 127, In 21 (3 O)", "note": "Its form is shallow in r²SCAN, and may ionise in a larger cell. Its form leaves a lasting rearrangement of the film. Its form is of a sort that in HSE06 is almost never as stable as charge +1, except in Ga-rich films with no In.", "r²SCAN": -0.49, "LAK": -0.53, "HSE06": -0.53}, {"member": "cell 5, site 74, In 12 (4 O)", "note": "Its form is shallow in r²SCAN, and may ionise in a larger cell. Its form leaves a lasting rearrangement of the film. Its form is of a sort that in HSE06 is almost never as stable as charge +1, except in Ga-rich films with no In.", "r²SCAN": -0.79, "LAK": -0.87, "HSE06": -1.01}, {"member": "cell 5, site 81, In 23 (3 O)", "note": "Its form is shallow in r²SCAN, and may ionise in a larger cell. Its form lies over another that a wider search found at its site. Its form is of a sort that in HSE06 is almost never as stable as charge +1, except in Ga-rich films with no In.", "LAK": -0.42}, {"member": "cell 5, site 81, from a search of the whole cell, In 18 (4 O)", "note": "Its form is shallow in r²SCAN, and may ionise in a larger cell. Its form leaves a lasting rearrangement of the film. Its form is of a sort that in HSE06 is almost never as stable as charge +1, except in Ga-rich films with no In.", "r²SCAN": -0.72, "LAK": -0.79, "HSE06": -0.87}, {"member": "cell 6, site 117, In 18 (3 O)", "note": "Its form is shallow in r²SCAN, and may ionise in a larger cell. Its form is of a sort that in HSE06 is almost never as stable as charge +1, except in Ga-rich films with no In.", "r²SCAN": -0.24, "LAK": -0.25, "HSE06": -0.28}, {"member": "cell 6, site 117, In 3 (4 O)", "note": "Its form is shallow in r²SCAN, and may ionise in a larger cell. Its form is of a sort that in HSE06 is almost never as stable as charge +1, except in Ga-rich films with no In.", "r²SCAN": -0.28}, {"member": "cell 6, site 146, In 4 (3 O)", "note": "Its form leaves a lasting rearrangement of the film. Its form is of a sort that in HSE06 is almost never as stable as charge +1, except in Ga-rich films with no In.", "r²SCAN": -0.04, "LAK": -0.03, "HSE06": -0.06}, {"member": "cell 7, site 103, In 17 (5 O)", "note": "Its form is shallow in r²SCAN, and may ionise in a larger cell. Its form is of a sort that in HSE06 is almost never as stable as charge +1, except in Ga-rich films with no In.", "r²SCAN": -0.19, "LAK": -0.29}, {"member": "cell 7, site 103, In 20 (3 O)", "note": "Its form is shallow in r²SCAN, and may ionise in a larger cell. Its form is of a sort that in HSE06 is almost never as stable as charge +1, except in Ga-rich films with no In.", "r²SCAN": -0.26, "HSE06": -0.38}, {"note": "Its form is shallow in r²SCAN, and may ionise in a larger cell. Its form leaves a lasting rearrangement of the film. Its form is of a sort that in HSE06 is almost never as stable as charge +1, except in Ga-rich films with no In."}, {"note": "Its form is shallow in r²SCAN, and may ionise in a larger cell. Its form leaves a lasting rearrangement of the film. Its form is of a sort that in HSE06 is almost never as stable as charge +1, except in Ga-rich films with no In."}, {"member": "cell 7, site 140, In 2 (4 O)", "note": "Its form is shallow in r²SCAN, and may ionise in a larger cell. Its form leaves a lasting rearrangement of the film. Its form is of a sort that in HSE06 is almost never as stable as charge +1, except in Ga-rich films with no In.", "r²SCAN": -0.36}, {"member": "cell 7, site 140, In 8 (4 O)", "note": "Its form is shallow in r²SCAN, and may ionise in a larger cell. Its form leaves a lasting rearrangement of the film. Its form is of a sort that in HSE06 is almost never as stable as charge +1, except in Ga-rich films with no In.", "LAK": -0.46, "HSE06": -0.5}, {"member": "cell 7, site 91, In 5 (3 O)", "note": "Its form leaves a lasting rearrangement of the film. Its form lies over another that a wider search found at its site. Its form is of a sort that in HSE06 is almost never as stable as charge +1, except in Ga-rich films with no In.", "r²SCAN": 0.05, "LAK": -0.02, "HSE06": -0.02}]}, {"quantity": "the O 1s shift of a hydroxyl's O at charge +1, with the hole, in eV", "methods_and_checks": ["Plane-wave PAW DFT in VASP 6.6.1, with the potentials In_d, Ga_d_GW, Zn, O and H, at 450 eV, in a periodic amorphous cell of about 72 metal atoms, made self-consistent at the one k-point (¼, ¼, ¼). Each run begins with a rough one in PBEsol, which in a charged cell gives a BRMIX warning, as it starts from neutral atoms. Every run is a single point at a structure that r²SCAN relaxed in our DFT code, in a cell that a learned potential had quenched. A defect's structure is a minimum from a search about one site. It needn't be the lowest there, nor its charge the stable one. The cell has one defect for about 100 O, and a uniform background cancels any charge. Its O are matched to the perfect film's by the least movement, which also names any vacant site, and a distance from the defect is from the nearest of that site and its H. r²SCAN and LAK are meta-GGAs, and HSE06 is a screened hybrid. A shift is a core electron's binding energy, as XPS sees it, less its element's mean in the perfect cell. An initial-state shift has no hole, and is that of the depth of r²SCAN's 1s level, for the metals too. A shift with the hole comes from the cost in total energy of taking an electron from one atom's O 1s, In 3d, Ga 2p or Zn 2p shell and out of the cell, while the valence electrons relax, without spin, and the atoms and the other core electrons are held. That cost less the 1s level's depth is set against its mean over eight O, or two atoms of that metal, drawn at random from the perfect cell, and the difference is added to the initial-state shift. A defect's cell is aligned with the perfect one on the levels of the half of the atoms that lie furthest from the defect. The atoms described are any hydroxyl's O, the nearest metal to any H on metal and, where electrons are trapped, the nearby metal or pair of metals whose spheres gain most s electrons in r²SCAN. Beside an H, those must also match the metals that hold the electrons in our DFT code. If that leaves no O or no metal, the most changed one is added, which is that within 4 Å whose 1s level the defect moves most, up or down. In, Ga and Zn count as bonded to O within 2.65, 2.35 and 2.5 Å, and to H within 2.45, 2.2 and 2.25, and H to O within 1.3. An initial-state shift can have the wrong sign beside a defect: in our first 450 or so defects, r²SCAN's hole added 0.4 to 1.0 eV at a hydroxyl, and took 0.3 to 1.0 eV from a metal with trapped electrons, 0.2 ± 0.1 from a hydride's metal and 0.1 ± 0.2 from an O beside a vacancy. Beside a charged defect that was alone, with no free carriers, the shifts would be roughly 0.2 eV higher for each positive charge and lower for each negative one, which can be 100% of them, and that isn't added. The few drawn atoms leave the zero of the shifts with a hole unsure by about 0.04 eV, or 8% of a shift of 0.5 eV. In five defects' cells, a cutoff of 600 eV or four k-points moved r²SCAN's shifts by at most 0.01 eV, or 2% of their mean size. Between gases, such shifts were within about 5% of those of PySCF with all electrons, though each metal had only two or three gases. No larger cell was tried, and no second code has repeated a film. Against hydroxyls' measured O 1s shifts in eight crystalline hydroxides and oxyhydroxides, r²SCAN's were 14% (0.16 eV) off on average, mostly too small, which passes our bar of 25%. LAK's and HSE06's were 12% off. In amorphous InGaZnO₄, ZnGa₂O₄ and ZnAl₂O₄, seven separations of O 1s from a metal's line, less the same in that metal's own oxide, were 92% (0.23 eV) off in r²SCAN, which misses that bar, though the sources themselves scatter by 0.1 to 0.3 eV. The shifts of metal–metal bonds in GaSe and InSe had the right sign and were 33% too small, but are too few for a test. No shift at a vacancy or a hydride was checked."], "members": [{"r²SCAN": 1.81, "LAK": 1.97, "HSE06": 1.85}, {"member": "cell 1, site 143, O 141 (In2)", "r²SCAN": 1.37, "LAK": 1.53, "HSE06": 1.42}, {"member": "cell 1, site 154, O 154 (In2Zn)", "r²SCAN": 2.34, "LAK": 2.52, "HSE06": 2.42}, {"member": "cell 1, site 98, O 74 (InZn3)", "note": "Its form lies over another that a wider search found at its site.", "r²SCAN": 2.11, "LAK": 2.28, "HSE06": 2.16}, {"member": "cell 2, site 138, O 106 (Zn3)", "note": "Its form relaxes to another structure in HSE06.", "r²SCAN": 1.37, "LAK": 1.46}, {"member": "cell 2, site 94, O 99 (InZn2)", "note": "Its form leaves a lasting rearrangement of the film.", "r²SCAN": 1.85, "LAK": 2.0, "HSE06": 1.89}, {"member": "cell 2, site 96, O 105 (In2Zn)", "note": "Its form lies over another that a wider search found at its site.", "r²SCAN": 1.5, "LAK": 1.63, "HSE06": 1.54}, {"member": "cell 3, site 136, O 74 (InZn2)", "r²SCAN": 2.05, "LAK": 2.24, "HSE06": 2.09}, {"member": "cell 3, site 138, O 151 (Zn3)", "r²SCAN": 1.91, "LAK": 2.06, "HSE06": 1.92}, {"member": "cell 3, site 80, O 105 (Zn3)", "r²SCAN": 1.34, "LAK": 1.47, "HSE06": 1.33}, {"member": "cell 3, site 97, O 120 (InZn2)", "note": "Its form lies over another that a wider search found at its site.", "r²SCAN": 1.4, "LAK": 1.6, "HSE06": 1.43}, {"member": "cell 4, site 102, O 107 (InZn2)", "r²SCAN": 2.06, "LAK": 2.24, "HSE06": 2.09}, {"member": "cell 4, site 141, O 89 (In2)", "r²SCAN": 0.76, "LAK": 0.91, "HSE06": 0.76}, {"member": "cell 4, site 146, O 154 (InZn2)", "r²SCAN": 1.41, "HSE06": 1.42}, {"member": "cell 4, site 88, O 132 (In2Zn)", "r²SCAN": 1.4, "LAK": 1.57, "HSE06": 1.42}, {"member": "cell 5, site 111, O 111 (InZn2)", "note": "Its form leaves a lasting rearrangement of the film.", "r²SCAN": 1.4, "LAK": 1.51, "HSE06": 1.42}, {"member": "cell 5, site 127, O 91 (InZn2)", "note": "Its form lies over another that a wider search found at its site.", "r²SCAN": 1.96, "LAK": 2.13, "HSE06": 2.01}, {"member": "cell 5, site 74, O 139 (In2Zn)", "r²SCAN": 1.21, "LAK": 1.34}, {"member": "cell 6, site 117, O 110 (In2)", "r²SCAN": 0.93, "LAK": 1.07, "HSE06": 0.94}, {"member": "cell 6, site 130, O 130 (Zn3)", "r²SCAN": 1.76, "LAK": 1.85, "HSE06": 1.79}, {"member": "cell 6, site 135, O 78 (Zn3)", "r²SCAN": 1.81, "LAK": 1.89, "HSE06": 1.83}, {"member": "cell 6, site 146, O 93 (In3)", "note": "Its form leaves a lasting rearrangement of the film.", "r²SCAN": 1.79, "LAK": 1.97, "HSE06": 1.85}, {"member": "cell 7, site 103, O 88 (InZn)", "note": "Its form leaves a lasting rearrangement of the film.", "r²SCAN": 0.96, "LAK": 1.07, "HSE06": 0.97}, {"r²SCAN": 1.14, "LAK": 1.25, "HSE06": 1.13}, {"member": "cell 7, site 140, O 79 (InZn2)", "note": "Its form leaves a lasting rearrangement of the film.", "r²SCAN": 1.37, "LAK": 1.5, "HSE06": 1.38}]}, {"quantity": "the O 1s shift of the most changed O within 4 Å at charge −1, with the hole, in eV", "methods_and_checks": ["Plane-wave PAW DFT in VASP 6.6.1, with the potentials In_d, Ga_d_GW, Zn, O and H, at 450 eV, in a periodic amorphous cell of about 72 metal atoms, made self-consistent at the one k-point (¼, ¼, ¼). Each run begins with a rough one in PBEsol, which in a charged cell gives a BRMIX warning, as it starts from neutral atoms. Every run is a single point at a structure that r²SCAN relaxed in our DFT code, in a cell that a learned potential had quenched. A defect's structure is a minimum from a search about one site. It needn't be the lowest there, nor its charge the stable one. The cell has one defect for about 100 O, and a uniform background cancels any charge. Its O are matched to the perfect film's by the least movement, which also names any vacant site, and a distance from the defect is from the nearest of that site and its H. r²SCAN and LAK are meta-GGAs, and HSE06 is a screened hybrid. A shift is a core electron's binding energy, as XPS sees it, less its element's mean in the perfect cell. An initial-state shift has no hole, and is that of the depth of r²SCAN's 1s level, for the metals too. A shift with the hole comes from the cost in total energy of taking an electron from one atom's O 1s, In 3d, Ga 2p or Zn 2p shell and out of the cell, while the valence electrons relax, without spin, and the atoms and the other core electrons are held. That cost less the 1s level's depth is set against its mean over eight O, or two atoms of that metal, drawn at random from the perfect cell, and the difference is added to the initial-state shift. A defect's cell is aligned with the perfect one on the levels of the half of the atoms that lie furthest from the defect. The atoms described are any hydroxyl's O, the nearest metal to any H on metal and, where electrons are trapped, the nearby metal or pair of metals whose spheres gain most s electrons in r²SCAN. Beside an H, those must also match the metals that hold the electrons in our DFT code. If that leaves no O or no metal, the most changed one is added, which is that within 4 Å whose 1s level the defect moves most, up or down. In, Ga and Zn count as bonded to O within 2.65, 2.35 and 2.5 Å, and to H within 2.45, 2.2 and 2.25, and H to O within 1.3. An initial-state shift can have the wrong sign beside a defect: in our first 450 or so defects, r²SCAN's hole added 0.4 to 1.0 eV at a hydroxyl, and took 0.3 to 1.0 eV from a metal with trapped electrons, 0.2 ± 0.1 from a hydride's metal and 0.1 ± 0.2 from an O beside a vacancy. Beside a charged defect that was alone, with no free carriers, the shifts would be roughly 0.2 eV higher for each positive charge and lower for each negative one, which can be 100% of them, and that isn't added. The few drawn atoms leave the zero of the shifts with a hole unsure by about 0.04 eV, or 8% of a shift of 0.5 eV. In five defects' cells, a cutoff of 600 eV or four k-points moved r²SCAN's shifts by at most 0.01 eV, or 2% of their mean size. Between gases, such shifts were within about 5% of those of PySCF with all electrons, though each metal had only two or three gases. No larger cell was tried, and no second code has repeated a film. Against hydroxyls' measured O 1s shifts in eight crystalline hydroxides and oxyhydroxides, r²SCAN's were 14% (0.16 eV) off on average, mostly too small, which passes our bar of 25%. LAK's and HSE06's were 12% off. In amorphous InGaZnO₄, ZnGa₂O₄ and ZnAl₂O₄, seven separations of O 1s from a metal's line, less the same in that metal's own oxide, were 92% (0.23 eV) off in r²SCAN, which misses that bar, though the sources themselves scatter by 0.1 to 0.3 eV. The shifts of metal–metal bonds in GaSe and InSe had the right sign and were 33% too small, but are too few for a test. No shift at a vacancy or a hydride was checked."], "members": [{"note": "Its form leaves a lasting rearrangement of the film. Its form is of a sort that usually isn't the lowest at this charge.", "r²SCAN": -0.02, "LAK": -0.03, "HSE06": -0.02}, {"member": "cell 1, site 143, O 128 (In2Zn2)", "note": "Its form is of a sort that usually isn't the lowest at this charge.", "r²SCAN": -0.18, "LAK": -0.2, "HSE06": -0.18}, {"member": "cell 1, site 154, O 126 (In2Zn2)", "note": "Its form is shallow in r²SCAN, and may ionise in a larger cell. Its form is of a sort that usually isn't the lowest at this charge.", "r²SCAN": -0.49, "LAK": -0.51, "HSE06": -0.53}, {"member": "cell 1, site 98, O 98 (In4)", "note": "Its form is of a sort that usually isn't the lowest at this charge.", "r²SCAN": -0.03, "LAK": -0.02, "HSE06": 0.02}, {"note": "Its form leaves a lasting rearrangement of the film. Its form is of a sort that usually isn't the lowest at this charge. Its form relaxes to another structure in HSE06.", "HSE06": 0.34}, {"member": "cell 2, site 138, O 138 (InZn3)", "note": "Its form is of a sort that usually isn't the lowest at this charge. Its form relaxes to another structure in HSE06.", "r²SCAN": 0.23, "LAK": 0.22, "HSE06": 0.21}, {"member": "cell 2, site 94, O 73 (InZn3)", "note": "Its form leaves a lasting rearrangement of the film. Its form is of a sort that usually isn't the lowest at this charge.", "r²SCAN": -0.43}, {"member": "cell 2, site 96, O 135 (In2Zn2)", "note": "Its form is of a sort that usually isn't the lowest at this charge."}, {"member": "cell 3, site 136, O 147 (In2Zn2)", "note": "Its form is of a sort that usually isn't the lowest at this charge.", "r²SCAN": -0.55, "LAK": -0.58, "HSE06": -0.58}, {"member": "cell 3, site 138, O 78 (In4)", "note": "Its form is of a sort that usually isn't the lowest at this charge.", "r²SCAN": -0.85, "LAK": -0.85, "HSE06": -0.84}, {"note": "Its form leaves a lasting rearrangement of the film. Its form is of a sort that usually isn't the lowest at this charge.", "r²SCAN": -0.51, "LAK": -0.56, "HSE06": -0.57}, {"member": "cell 3, site 97, O 97 (In2Zn2)", "note": "Its form is of a sort that usually isn't the lowest at this charge."}, {"member": "cell 4, site 102, O 140 (In2Zn2)", "note": "Its form is of a sort that usually isn't the lowest at this charge.", "r²SCAN": -0.43, "LAK": -0.45, "HSE06": -0.46}, {"member": "cell 4, site 141, O 94 (InZn3)", "note": "Its form leaves a lasting rearrangement of the film. Its form is of a sort that usually isn't the lowest at this charge.", "r²SCAN": 0.03, "LAK": 0.0, "HSE06": -0.02}, {"member": "cell 4, site 146, O 142 (InZn3)", "note": "Its form is of a sort that usually isn't the lowest at this charge.", "r²SCAN": -0.66, "LAK": -0.68, "HSE06": -0.71}, {"member": "cell 4, site 88, O 113 (In2Zn)", "note": "Its form is of a sort that usually isn't the lowest at this charge.", "r²SCAN": -0.53, "LAK": -0.56, "HSE06": -0.55}, {"member": "cell 5, site 111, O 136 (In2Zn2)", "note": "Its form is of a sort that usually isn't the lowest at this charge.", "r²SCAN": -0.02, "LAK": -0.04, "HSE06": 0.0}, {"member": "cell 5, site 127, O 102 (InZn3)", "note": "Its form leaves a lasting rearrangement of the film. Its form is of a sort that usually isn't the lowest at this charge.", "r²SCAN": -0.05, "LAK": -0.08, "HSE06": -0.07}, {"member": "cell 5, site 74, O 84 (In3)", "note": "Its form is of a sort that usually isn't the lowest at this charge.", "r²SCAN": -0.7, "LAK": -0.68, "HSE06": -0.67}, {"member": "cell 5, site 81, O 88 (In2Zn2)", "note": "Its form is shallow in r²SCAN, and may ionise in a larger cell. Its form is of a sort that usually isn't the lowest at this charge."}, {"member": "cell 6, site 117, O 84 (In3)", "note": "Its form leaves a lasting rearrangement of the film. Its form is of a sort that usually isn't the lowest at this charge.", "r²SCAN": -0.79, "LAK": -0.76, "HSE06": -0.79}, {"member": "cell 6, site 130, O 127 (In2Zn2)", "note": "Its form is of a sort that usually isn't the lowest at this charge.", "LAK": -0.43}, {"member": "cell 6, site 135, O 135 (InZn2)", "note": "Its form is of a sort that usually isn't the lowest at this charge.", "r²SCAN": -0.54, "LAK": -0.54, "HSE06": -0.58}, {"member": "cell 6, site 146, O 93 (In3)", "note": "Its form is of a sort that usually isn't the lowest at this charge.", "r²SCAN": -1.07, "LAK": -1.08, "HSE06": -1.07}, {"member": "cell 7, site 103, O 103 (In3Zn)", "note": "Its form leaves a lasting rearrangement of the film. Its form is of a sort that usually isn't the lowest at this charge.", "r²SCAN": 0.46}, {"note": "Its form is of a sort that usually isn't the lowest at this charge.", "LAK": 0.11}, {"member": "cell 7, site 140, O 112 (InZn3)", "note": "Its form is of a sort that usually isn't the lowest at this charge.", "r²SCAN": -0.29, "LAK": -0.31, "HSE06": -0.31}, {"note": "Its form is of a sort that usually isn't the lowest at this charge.", "r²SCAN": -0.25, "LAK": -0.26, "HSE06": -0.29}]}, {"quantity": "the O 1s shift of a hydroxyl's O at charge −1 (with two electrons trapped on metals), with the hole, in eV", "methods_and_checks": ["Plane-wave PAW DFT in VASP 6.6.1, with the potentials In_d, Ga_d_GW, Zn, O and H, at 450 eV, in a periodic amorphous cell of about 72 metal atoms, made self-consistent at the one k-point (¼, ¼, ¼). Each run begins with a rough one in PBEsol, which in a charged cell gives a BRMIX warning, as it starts from neutral atoms. Every run is a single point at a structure that r²SCAN relaxed in our DFT code, in a cell that a learned potential had quenched. A defect's structure is a minimum from a search about one site. It needn't be the lowest there, nor its charge the stable one. The cell has one defect for about 100 O, and a uniform background cancels any charge. Its O are matched to the perfect film's by the least movement, which also names any vacant site, and a distance from the defect is from the nearest of that site and its H. r²SCAN and LAK are meta-GGAs, and HSE06 is a screened hybrid. A shift is a core electron's binding energy, as XPS sees it, less its element's mean in the perfect cell. An initial-state shift has no hole, and is that of the depth of r²SCAN's 1s level, for the metals too. A shift with the hole comes from the cost in total energy of taking an electron from one atom's O 1s, In 3d, Ga 2p or Zn 2p shell and out of the cell, while the valence electrons relax, without spin, and the atoms and the other core electrons are held. That cost less the 1s level's depth is set against its mean over eight O, or two atoms of that metal, drawn at random from the perfect cell, and the difference is added to the initial-state shift. A defect's cell is aligned with the perfect one on the levels of the half of the atoms that lie furthest from the defect. The atoms described are any hydroxyl's O, the nearest metal to any H on metal and, where electrons are trapped, the nearby metal or pair of metals whose spheres gain most s electrons in r²SCAN. Beside an H, those must also match the metals that hold the electrons in our DFT code. If that leaves no O or no metal, the most changed one is added, which is that within 4 Å whose 1s level the defect moves most, up or down. In, Ga and Zn count as bonded to O within 2.65, 2.35 and 2.5 Å, and to H within 2.45, 2.2 and 2.25, and H to O within 1.3. An initial-state shift can have the wrong sign beside a defect: in our first 450 or so defects, r²SCAN's hole added 0.4 to 1.0 eV at a hydroxyl, and took 0.3 to 1.0 eV from a metal with trapped electrons, 0.2 ± 0.1 from a hydride's metal and 0.1 ± 0.2 from an O beside a vacancy. Beside a charged defect that was alone, with no free carriers, the shifts would be roughly 0.2 eV higher for each positive charge and lower for each negative one, which can be 100% of them, and that isn't added. The few drawn atoms leave the zero of the shifts with a hole unsure by about 0.04 eV, or 8% of a shift of 0.5 eV. In five defects' cells, a cutoff of 600 eV or four k-points moved r²SCAN's shifts by at most 0.01 eV, or 2% of their mean size. Between gases, such shifts were within about 5% of those of PySCF with all electrons, though each metal had only two or three gases. No larger cell was tried, and no second code has repeated a film. Against hydroxyls' measured O 1s shifts in eight crystalline hydroxides and oxyhydroxides, r²SCAN's were 14% (0.16 eV) off on average, mostly too small, which passes our bar of 25%. LAK's and HSE06's were 12% off. In amorphous InGaZnO₄, ZnGa₂O₄ and ZnAl₂O₄, seven separations of O 1s from a metal's line, less the same in that metal's own oxide, were 92% (0.23 eV) off in r²SCAN, which misses that bar, though the sources themselves scatter by 0.1 to 0.3 eV. The shifts of metal–metal bonds in GaSe and InSe had the right sign and were 33% too small, but are too few for a test. No shift at a vacancy or a hydride was checked."], "members": [{"note": "Its form is shallow in r²SCAN, and may ionise in a larger cell. Its form lies over another that a wider search found at its site. Its form is of a sort that in HSE06 is almost never as stable as charge +1, except in Ga-rich films with no In.", "r²SCAN": 1.44, "LAK": 1.53, "HSE06": 1.43}, {"member": "cell 1, site 143, O 149 (InZn)", "note": "Its form is shallow in r²SCAN, and may ionise in a larger cell. Its form is of a sort that in HSE06 is almost never as stable as charge +1, except in Ga-rich films with no In.", "r²SCAN": 0.57, "LAK": 0.7, "HSE06": 0.55}, {"member": "cell 1, site 154, O 72 (Zn3)", "note": "Its form is shallow in r²SCAN, and may ionise in a larger cell. Its form is of a sort that in HSE06 is almost never as stable as charge +1, except in Ga-rich films with no In.", "r²SCAN": 1.38, "LAK": 1.47}, {"member": "cell 1, site 98, O 132 (In3)", "note": "Its form leaves a lasting rearrangement of the film. Its form is of a sort that in HSE06 is almost never as stable as charge +1, except in Ga-rich films with no In.", "r²SCAN": 0.76, "LAK": 0.88, "HSE06": 0.77}, {"note": "Its form is shallow in r²SCAN, and may ionise in a larger cell. Its form leaves a lasting rearrangement of the film. Its form lies over another that a wider search found at its site. Its form is of a sort that in HSE06 is almost never as stable as charge +1, except in Ga-rich films with no In.", "r²SCAN": 0.69, "LAK": 0.82, "HSE06": 0.64}, {"member": "cell 2, site 138, O 117 (Zn3)", "note": "Its form is of a sort that in HSE06 is almost never as stable as charge +1, except in Ga-rich films with no In.", "r²SCAN": 2.1, "LAK": 2.2, "HSE06": 2.12}, {"member": "cell 2, site 94, O 99 (InZn2)", "note": "Its form is shallow in r²SCAN, and may ionise in a larger cell. Its form leaves a lasting rearrangement of the film. Its form lies over another that a wider search found at its site. Its form is of a sort that in HSE06 is almost never as stable as charge +1, except in Ga-rich films with no In.", "r²SCAN": 1.71, "LAK": 1.87, "HSE06": 1.72}, {"member": "cell 2, site 96, O 98 (Zn2)", "note": "Its form is of a sort that in HSE06 is almost never as stable as charge +1, except in Ga-rich films with no In.", "r²SCAN": 0.68, "LAK": 0.77, "HSE06": 0.64}, {"member": "cell 3, site 136, O 86 (InZn)", "note": "Its form is shallow in r²SCAN, and may ionise in a larger cell. Its form leaves a lasting rearrangement of the film. Its form is of a sort that in HSE06 is almost never as stable as charge +1, except in Ga-rich films with no In.", "r²SCAN": 0.77, "LAK": 0.92, "HSE06": 0.75}, {"member": "cell 3, site 138, O 125 (In2Zn)", "note": "Its form is shallow in r²SCAN, and may ionise in a larger cell. Its form is of a sort that in HSE06 is almost never as stable as charge +1, except in Ga-rich films with no In.", "r²SCAN": 1.51, "LAK": 1.66, "HSE06": 1.51}, {"member": "cell 3, site 80, O 118 (Zn3)", "note": "Its form is shallow in r²SCAN, and may ionise in a larger cell. Its form leaves a lasting rearrangement of the film. Its form is of a sort that in HSE06 is almost never as stable as charge +1, except in Ga-rich films with no In.", "r²SCAN": 1.55, "LAK": 1.66, "HSE06": 1.57}, {"member": "cell 3, site 97, O 120 (Zn2)", "note": "Its form is shallow in r²SCAN, and may ionise in a larger cell. Its form leaves a lasting rearrangement of the film. Its form is of a sort that in HSE06 is almost never as stable as charge +1, except in Ga-rich films with no In.", "r²SCAN": 1.38, "LAK": 1.55, "HSE06": 1.37}, {"member": "cell 4, site 102, O 107 (InZn2)", "note": "Its form is shallow in r²SCAN, and may ionise in a larger cell. Its form leaves a lasting rearrangement of the film. Its form is of a sort that in HSE06 is almost never as stable as charge +1, except in Ga-rich films with no In.", "r²SCAN": 2.02, "LAK": 2.18, "HSE06": 2.05}, {"member": "cell 4, site 141, O 103 (Zn3)", "note": "Its form is shallow in r²SCAN, and may ionise in a larger cell. Its form leaves a lasting rearrangement of the film. Its form is of a sort that in HSE06 is almost never as stable as charge +1, except in Ga-rich films with no In.", "r²SCAN": 2.05, "LAK": 2.13}, {"member": "cell 4, site 146, O 92 (In2Zn)", "note": "Its form is shallow in r²SCAN, and may ionise in a larger cell. Its form is of a sort that in HSE06 is almost never as stable as charge +1, except in Ga-rich films with no In.", "r²SCAN": 1.33, "LAK": 1.45, "HSE06": 1.29}, {"member": "cell 4, site 88, O 132 (InZn2)", "note": "Its form is shallow in r²SCAN, and may ionise in a larger cell. Its form lies over another that a wider search found at its site. Its form is of a sort that in HSE06 is almost never as stable as charge +1, except in Ga-rich films with no In.", "r²SCAN": 1.24, "LAK": 1.36, "HSE06": 1.25}, {"member": "cell 5, site 111, O 113 (InZn2)", "note": "Its form is shallow in r²SCAN, and may ionise in a larger cell. Its form leaves a lasting rearrangement of the film. Its form is of a sort that in HSE06 is almost never as stable as charge +1, except in Ga-rich films with no In.", "LAK": 1.34}, {"member": "cell 5, site 127, O 116 (Zn2)", "note": "Its form is shallow in r²SCAN, and may ionise in a larger cell. Its form leaves a lasting rearrangement of the film. Its form is of a sort that in HSE06 is almost never as stable as charge +1, except in Ga-rich films with no In.", "r²SCAN": 0.55, "LAK": 0.68, "HSE06": 0.52}, {"member": "cell 5, site 74, O 74 (InZn)", "note": "Its form is shallow in r²SCAN, and may ionise in a larger cell. Its form leaves a lasting rearrangement of the film. Its form is of a sort that in HSE06 is almost never as stable as charge +1, except in Ga-rich films with no In.", "r²SCAN": 1.38, "HSE06": 1.37}, {"member": "cell 5, site 81, O 88 (InZn2)", "note": "Its form is shallow in r²SCAN, and may ionise in a larger cell. Its form lies over another that a wider search found at its site. Its form is of a sort that in HSE06 is almost never as stable as charge +1, except in Ga-rich films with no In.", "r²SCAN": 1.72, "LAK": 1.79, "HSE06": 1.73}, {"member": "cell 5, site 81, from a search of the whole cell, O 139 (In2Zn)", "note": "Its form is shallow in r²SCAN, and may ionise in a larger cell. Its form leaves a lasting rearrangement of the film. Its form is of a sort that in HSE06 is almost never as stable as charge +1, except in Ga-rich films with no In.", "r²SCAN": 1.18, "LAK": 1.28, "HSE06": 1.15}, {"member": "cell 6, site 117, O 153 (InZn2)", "note": "Its form is shallow in r²SCAN, and may ionise in a larger cell. Its form is of a sort that in HSE06 is almost never as stable as charge +1, except in Ga-rich films with no In.", "LAK": 1.46, "HSE06": 1.36}, {"member": "cell 6, site 130, O 112 (In2Zn)", "note": "Its form is shallow in r²SCAN, and may ionise in a larger cell. Its form lies over another that a wider search found at its site. Its form is of a sort that in HSE06 is almost never as stable as charge +1, except in Ga-rich films with no In.", "r²SCAN": 1.02, "LAK": 1.11, "HSE06": 0.97}, {"member": "cell 6, site 135, O 76 (Zn3)", "note": "Its form is shallow in r²SCAN, and may ionise in a larger cell. Its form leaves a lasting rearrangement of the film. Its form is of a sort that in HSE06 is almost never as stable as charge +1, except in Ga-rich films with no In.", "r²SCAN": 1.46, "LAK": 1.57, "HSE06": 1.42}, {"member": "cell 6, site 146, O 111 (In2)", "note": "Its form leaves a lasting rearrangement of the film. Its form is of a sort that in HSE06 is almost never as stable as charge +1, except in Ga-rich films with no In.", "r²SCAN": 1.45, "LAK": 1.65, "HSE06": 1.48}, {"member": "cell 7, site 103, O 74 (InZn2)", "note": "Its form is shallow in r²SCAN, and may ionise in a larger cell. Its form is of a sort that in HSE06 is almost never as stable as charge +1, except in Ga-rich films with no In.", "r²SCAN": 1.43, "LAK": 1.55, "HSE06": 1.39}, {"note": "Its form is shallow in r²SCAN, and may ionise in a larger cell. Its form leaves a lasting rearrangement of the film. Its form is of a sort that in HSE06 is almost never as stable as charge +1, except in Ga-rich films with no In."}, {"member": "cell 7, site 140, O 104 (Zn3)", "note": "Its form is shallow in r²SCAN, and may ionise in a larger cell. Its form leaves a lasting rearrangement of the film. Its form is of a sort that in HSE06 is almost never as stable as charge +1, except in Ga-rich films with no In.", "r²SCAN": 1.72, "LAK": 1.84, "HSE06": 1.71}, {"member": "cell 7, site 91, O 145 (InZn2)", "note": "Its form leaves a lasting rearrangement of the film. Its form lies over another that a wider search found at its site. Its form is of a sort that in HSE06 is almost never as stable as charge +1, except in Ga-rich films with no In.", "r²SCAN": 0.7, "LAK": 0.81, "HSE06": 0.68}]}, {"quantity": "the Zn 2p shift of a metal with a share of the trapped electrons at charge −1 (with two electrons trapped on metals), with the hole, in eV", "methods_and_checks": ["Plane-wave PAW DFT in VASP 6.6.1, with the potentials In_d, Ga_d_GW, Zn, O and H, at 450 eV, in a periodic amorphous cell of about 72 metal atoms, made self-consistent at the one k-point (¼, ¼, ¼). Each run begins with a rough one in PBEsol, which in a charged cell gives a BRMIX warning, as it starts from neutral atoms. Every run is a single point at a structure that r²SCAN relaxed in our DFT code, in a cell that a learned potential had quenched. A defect's structure is a minimum from a search about one site. It needn't be the lowest there, nor its charge the stable one. The cell has one defect for about 100 O, and a uniform background cancels any charge. Its O are matched to the perfect film's by the least movement, which also names any vacant site, and a distance from the defect is from the nearest of that site and its H. r²SCAN and LAK are meta-GGAs, and HSE06 is a screened hybrid. A shift is a core electron's binding energy, as XPS sees it, less its element's mean in the perfect cell. An initial-state shift has no hole, and is that of the depth of r²SCAN's 1s level, for the metals too. A shift with the hole comes from the cost in total energy of taking an electron from one atom's O 1s, In 3d, Ga 2p or Zn 2p shell and out of the cell, while the valence electrons relax, without spin, and the atoms and the other core electrons are held. That cost less the 1s level's depth is set against its mean over eight O, or two atoms of that metal, drawn at random from the perfect cell, and the difference is added to the initial-state shift. A defect's cell is aligned with the perfect one on the levels of the half of the atoms that lie furthest from the defect. The atoms described are any hydroxyl's O, the nearest metal to any H on metal and, where electrons are trapped, the nearby metal or pair of metals whose spheres gain most s electrons in r²SCAN. Beside an H, those must also match the metals that hold the electrons in our DFT code. If that leaves no O or no metal, the most changed one is added, which is that within 4 Å whose 1s level the defect moves most, up or down. In, Ga and Zn count as bonded to O within 2.65, 2.35 and 2.5 Å, and to H within 2.45, 2.2 and 2.25, and H to O within 1.3. An initial-state shift can have the wrong sign beside a defect: in our first 450 or so defects, r²SCAN's hole added 0.4 to 1.0 eV at a hydroxyl, and took 0.3 to 1.0 eV from a metal with trapped electrons, 0.2 ± 0.1 from a hydride's metal and 0.1 ± 0.2 from an O beside a vacancy. Beside a charged defect that was alone, with no free carriers, the shifts would be roughly 0.2 eV higher for each positive charge and lower for each negative one, which can be 100% of them, and that isn't added. The few drawn atoms leave the zero of the shifts with a hole unsure by about 0.04 eV, or 8% of a shift of 0.5 eV. In five defects' cells, a cutoff of 600 eV or four k-points moved r²SCAN's shifts by at most 0.01 eV, or 2% of their mean size. Between gases, such shifts were within about 5% of those of PySCF with all electrons, though each metal had only two or three gases. No larger cell was tried, and no second code has repeated a film. Against hydroxyls' measured O 1s shifts in eight crystalline hydroxides and oxyhydroxides, r²SCAN's were 14% (0.16 eV) off on average, mostly too small, which passes our bar of 25%. LAK's and HSE06's were 12% off. In amorphous InGaZnO₄, ZnGa₂O₄ and ZnAl₂O₄, seven separations of O 1s from a metal's line, less the same in that metal's own oxide, were 92% (0.23 eV) off in r²SCAN, which misses that bar, though the sources themselves scatter by 0.1 to 0.3 eV. The shifts of metal–metal bonds in GaSe and InSe had the right sign and were 33% too small, but are too few for a test. No shift at a vacancy or a hydride was checked."], "members": [{"note": "Its form is shallow in r²SCAN, and may ionise in a larger cell. Its form lies over another that a wider search found at its site. Its form is of a sort that in HSE06 is almost never as stable as charge +1, except in Ga-rich films with no In.", "r²SCAN": 0.05, "LAK": -0.04, "HSE06": -0.02}, {"member": "cell 1, site 143, Zn 53 (3 O)", "note": "Its form is shallow in r²SCAN, and may ionise in a larger cell. Its form is of a sort that in HSE06 is almost never as stable as charge +1, except in Ga-rich films with no In.", "r²SCAN": 0.52, "LAK": 0.46}, {"member": "cell 1, site 154, Zn 33 (3 O)", "note": "Its form is shallow in r²SCAN, and may ionise in a larger cell. Its form is of a sort that in HSE06 is almost never as stable as charge +1, except in Ga-rich films with no In.", "r²SCAN": -0.03}, {"member": "cell 2, site 96, Zn 53 (3 O)", "note": "Its form is of a sort that in HSE06 is almost never as stable as charge +1, except in Ga-rich films with no In.", "r²SCAN": 0.01, "LAK": -0.1, "HSE06": -0.04}, {"member": "cell 3, site 136, Zn 29 (3 O)", "note": "Its form is shallow in r²SCAN, and may ionise in a larger cell. Its form leaves a lasting rearrangement of the film. Its form is of a sort that in HSE06 is almost never as stable as charge +1, except in Ga-rich films with no In.", "r²SCAN": -0.2, "LAK": -0.29, "HSE06": -0.24}, {"member": "cell 3, site 136, Zn 43 (3 O)", "note": "Its form is shallow in r²SCAN, and may ionise in a larger cell. Its form leaves a lasting rearrangement of the film. Its form is of a sort that in HSE06 is almost never as stable as charge +1, except in Ga-rich films with no In.", "r²SCAN": 0.17, "LAK": 0.1}, {"member": "cell 4, site 102, Zn 40 (2 O)", "note": "Its form is shallow in r²SCAN, and may ionise in a larger cell. Its form leaves a lasting rearrangement of the film. Its form is of a sort that in HSE06 is almost never as stable as charge +1, except in Ga-rich films with no In.", "r²SCAN": 0.38, "LAK": 0.35}, {"member": "cell 4, site 102, Zn 53 (3 O)", "note": "Its form is shallow in r²SCAN, and may ionise in a larger cell. Its form leaves a lasting rearrangement of the film. Its form is of a sort that in HSE06 is almost never as stable as charge +1, except in Ga-rich films with no In.", "r²SCAN": -0.02, "LAK": -0.08, "HSE06": -0.06}, {"member": "cell 5, site 111, Zn 29 (3 O)", "note": "Its form is shallow in r²SCAN, and may ionise in a larger cell. Its form leaves a lasting rearrangement of the film. Its form is of a sort that in HSE06 is almost never as stable as charge +1, except in Ga-rich films with no In.", "LAK": 0.05, "HSE06": 0.02}, {"member": "cell 5, site 81, from a search of the whole cell, Zn 35 (3 O)", "note": "Its form is shallow in r²SCAN, and may ionise in a larger cell. Its form leaves a lasting rearrangement of the film. Its form is of a sort that in HSE06 is almost never as stable as charge +1, except in Ga-rich films with no In.", "LAK": -0.57, "HSE06": -0.59}, {"member": "cell 6, site 130, Zn 63 (3 O)", "note": "Its form is shallow in r²SCAN, and may ionise in a larger cell. Its form lies over another that a wider search found at its site. Its form is of a sort that in HSE06 is almost never as stable as charge +1, except in Ga-rich films with no In.", "r²SCAN": -0.5, "LAK": -0.6, "HSE06": -0.69}, {"member": "cell 6, site 130, Zn 68 (3 O)", "note": "Its form is shallow in r²SCAN, and may ionise in a larger cell. Its form lies over another that a wider search found at its site. Its form is of a sort that in HSE06 is almost never as stable as charge +1, except in Ga-rich films with no In.", "r²SCAN": -0.77, "LAK": -0.89, "HSE06": -0.98}, {"member": "cell 6, site 135, Zn 27 (3 O)", "note": "Its form is shallow in r²SCAN, and may ionise in a larger cell. Its form leaves a lasting rearrangement of the film. Its form is of a sort that in HSE06 is almost never as stable as charge +1, except in Ga-rich films with no In.", "r²SCAN": -0.01, "LAK": -0.09, "HSE06": -0.2}, {"member": "cell 6, site 135, Zn 50 (3 O)", "note": "Its form is shallow in r²SCAN, and may ionise in a larger cell. Its form leaves a lasting rearrangement of the film. Its form is of a sort that in HSE06 is almost never as stable as charge +1, except in Ga-rich films with no In.", "r²SCAN": -0.24, "LAK": -0.35}, {"member": "cell 6, site 146, Zn 31 (3 O)", "note": "Its form leaves a lasting rearrangement of the film. Its form is of a sort that in HSE06 is almost never as stable as charge +1, except in Ga-rich films with no In.", "r²SCAN": 0.02, "LAK": -0.06, "HSE06": -0.02}, {"member": "cell 7, site 91, Zn 59 (3 O)", "note": "Its form leaves a lasting rearrangement of the film. Its form lies over another that a wider search found at its site. Its form is of a sort that in HSE06 is almost never as stable as charge +1, except in Ga-rich films with no In.", "r²SCAN": 0.3, "LAK": 0.25, "HSE06": 0.25}]}, {"quantity": "the Zn 2p shift of the nearest metal to an H on metal at charge −1, with the hole, in eV", "methods_and_checks": ["Plane-wave PAW DFT in VASP 6.6.1, with the potentials In_d, Ga_d_GW, Zn, O and H, at 450 eV, in a periodic amorphous cell of about 72 metal atoms, made self-consistent at the one k-point (¼, ¼, ¼). Each run begins with a rough one in PBEsol, which in a charged cell gives a BRMIX warning, as it starts from neutral atoms. Every run is a single point at a structure that r²SCAN relaxed in our DFT code, in a cell that a learned potential had quenched. A defect's structure is a minimum from a search about one site. It needn't be the lowest there, nor its charge the stable one. The cell has one defect for about 100 O, and a uniform background cancels any charge. Its O are matched to the perfect film's by the least movement, which also names any vacant site, and a distance from the defect is from the nearest of that site and its H. r²SCAN and LAK are meta-GGAs, and HSE06 is a screened hybrid. A shift is a core electron's binding energy, as XPS sees it, less its element's mean in the perfect cell. An initial-state shift has no hole, and is that of the depth of r²SCAN's 1s level, for the metals too. A shift with the hole comes from the cost in total energy of taking an electron from one atom's O 1s, In 3d, Ga 2p or Zn 2p shell and out of the cell, while the valence electrons relax, without spin, and the atoms and the other core electrons are held. That cost less the 1s level's depth is set against its mean over eight O, or two atoms of that metal, drawn at random from the perfect cell, and the difference is added to the initial-state shift. A defect's cell is aligned with the perfect one on the levels of the half of the atoms that lie furthest from the defect. The atoms described are any hydroxyl's O, the nearest metal to any H on metal and, where electrons are trapped, the nearby metal or pair of metals whose spheres gain most s electrons in r²SCAN. Beside an H, those must also match the metals that hold the electrons in our DFT code. If that leaves no O or no metal, the most changed one is added, which is that within 4 Å whose 1s level the defect moves most, up or down. In, Ga and Zn count as bonded to O within 2.65, 2.35 and 2.5 Å, and to H within 2.45, 2.2 and 2.25, and H to O within 1.3. An initial-state shift can have the wrong sign beside a defect: in our first 450 or so defects, r²SCAN's hole added 0.4 to 1.0 eV at a hydroxyl, and took 0.3 to 1.0 eV from a metal with trapped electrons, 0.2 ± 0.1 from a hydride's metal and 0.1 ± 0.2 from an O beside a vacancy. Beside a charged defect that was alone, with no free carriers, the shifts would be roughly 0.2 eV higher for each positive charge and lower for each negative one, which can be 100% of them, and that isn't added. The few drawn atoms leave the zero of the shifts with a hole unsure by about 0.04 eV, or 8% of a shift of 0.5 eV. In five defects' cells, a cutoff of 600 eV or four k-points moved r²SCAN's shifts by at most 0.01 eV, or 2% of their mean size. Between gases, such shifts were within about 5% of those of PySCF with all electrons, though each metal had only two or three gases. No larger cell was tried, and no second code has repeated a film. Against hydroxyls' measured O 1s shifts in eight crystalline hydroxides and oxyhydroxides, r²SCAN's were 14% (0.16 eV) off on average, mostly too small, which passes our bar of 25%. LAK's and HSE06's were 12% off. In amorphous InGaZnO₄, ZnGa₂O₄ and ZnAl₂O₄, seven separations of O 1s from a metal's line, less the same in that metal's own oxide, were 92% (0.23 eV) off in r²SCAN, which misses that bar, though the sources themselves scatter by 0.1 to 0.3 eV. The shifts of metal–metal bonds in GaSe and InSe had the right sign and were 33% too small, but are too few for a test. No shift at a vacancy or a hydride was checked."], "members": [{"note": "Its form leaves a lasting rearrangement of the film. Its form is of a sort that usually isn't the lowest at this charge.", "r²SCAN": 0.3, "LAK": 0.27, "HSE06": 0.24}, {"member": "cell 1, site 143, Zn 29 (3 O and 1 H)", "note": "Its form is of a sort that usually isn't the lowest at this charge.", "r²SCAN": 0.02, "LAK": -0.07, "HSE06": -0.02}, {"member": "cell 1, site 154, Zn 45 (4 O and 1 H)", "note": "Its form is shallow in r²SCAN, and may ionise in a larger cell. Its form is of a sort that usually isn't the lowest at this charge.", "r²SCAN": -0.35, "LAK": -0.43}, {"note": "Its form leaves a lasting rearrangement of the film. Its form is of a sort that usually isn't the lowest at this charge. Its form relaxes to another structure in HSE06.", "r²SCAN": 0.29, "LAK": 0.22, "HSE06": 0.25}, {"member": "cell 2, site 138, Zn 53 (3 O and 1 H)", "note": "Its form is of a sort that usually isn't the lowest at this charge. Its form relaxes to another structure in HSE06.", "r²SCAN": 0.29, "LAK": 0.22, "HSE06": 0.26}, {"member": "cell 2, site 94, Zn 34 (3 O and 1 H)", "note": "Its form leaves a lasting rearrangement of the film. Its form is of a sort that usually isn't the lowest at this charge.", "r²SCAN": -0.04, "LAK": -0.11, "HSE06": -0.11}, {"member": "cell 2, site 96, Zn 42 (4 O and 1 H)", "note": "Its form is of a sort that usually isn't the lowest at this charge.", "LAK": 0.09, "HSE06": 0.09}, {"member": "cell 3, site 136, Zn 53 (4 O and 1 H)", "note": "Its form is of a sort that usually isn't the lowest at this charge.", "r²SCAN": -0.28, "HSE06": -0.29}, {"member": "cell 3, site 138, Zn 42 (3 O and 1 H)", "note": "Its form is of a sort that usually isn't the lowest at this charge.", "r²SCAN": -0.01, "LAK": -0.09, "HSE06": -0.03}, {"member": "cell 3, site 80, Zn 62 (3 O and 1 H)", "note": "Its form leaves a lasting rearrangement of the film. Its form is of a sort that usually isn't the lowest at this charge.", "LAK": 0.08}, {"member": "cell 3, site 97, Zn 59 (4 O and 1 H)", "note": "Its form is of a sort that usually isn't the lowest at this charge.", "r²SCAN": -0.03, "LAK": -0.07, "HSE06": -0.03}, {"member": "cell 4, site 102, Zn 40 (3 O and 1 H)", "note": "Its form is of a sort that usually isn't the lowest at this charge.", "r²SCAN": 0.1, "LAK": 0.06, "HSE06": 0.07}, {"member": "cell 4, site 141, Zn 59 (4 O and 1 H)", "note": "Its form leaves a lasting rearrangement of the film. Its form is of a sort that usually isn't the lowest at this charge.", "r²SCAN": -0.1}, {"member": "cell 4, site 146, Zn 51 (4 O and 1 H)", "note": "Its form is of a sort that usually isn't the lowest at this charge.", "r²SCAN": -0.02, "LAK": -0.05, "HSE06": -0.04}, {"member": "cell 5, site 127, Zn 28 (3 O and 1 H)", "note": "Its form leaves a lasting rearrangement of the film. Its form is of a sort that usually isn't the lowest at this charge.", "r²SCAN": 0.24, "LAK": 0.23, "HSE06": 0.22}, {"member": "cell 5, site 74, Zn 26 (3 O and 1 H)", "note": "Its form is of a sort that usually isn't the lowest at this charge.", "r²SCAN": -0.1}, {"member": "cell 5, site 81, Zn 31 (4 O and 1 H)", "note": "Its form is shallow in r²SCAN, and may ionise in a larger cell. Its form is of a sort that usually isn't the lowest at this charge.", "r²SCAN": -0.24, "LAK": -0.28}, {"member": "cell 6, site 117, Zn 56 (4 O and 1 H)", "note": "Its form leaves a lasting rearrangement of the film. Its form is of a sort that usually isn't the lowest at this charge.", "r²SCAN": 0.03, "LAK": 0.0, "HSE06": 0.01}, {"member": "cell 6, site 130, Zn 68 (3 O and 1 H)", "note": "Its form is of a sort that usually isn't the lowest at this charge.", "r²SCAN": 0.18, "LAK": 0.1}, {"member": "cell 6, site 135, Zn 25 (3 O and 1 H)", "note": "Its form is of a sort that usually isn't the lowest at this charge.", "LAK": -0.4}, {"member": "cell 7, site 103, Zn 34 (3 O and 1 H)", "note": "Its form leaves a lasting rearrangement of the film. Its form is of a sort that usually isn't the lowest at this charge.", "r²SCAN": -0.01, "LAK": -0.05, "HSE06": -0.03}, {"note": "Its form is of a sort that usually isn't the lowest at this charge.", "r²SCAN": 0.45, "LAK": 0.45}, {"member": "cell 7, site 140, Zn 44 (4 O and 1 H)", "note": "Its form is of a sort that usually isn't the lowest at this charge.", "r²SCAN": 0.46, "HSE06": 0.43}, {"member": "cell 7, site 91, Zn 37 (3 O and 1 H)", "note": "Its form is of a sort that usually isn't the lowest at this charge.", "r²SCAN": 0.0, "LAK": -0.02, "HSE06": -0.03}]}, {"quantity": "the Zn 2p shift of the most changed metal within 4 Å at charge +1, with the hole, in eV", "methods_and_checks": ["Plane-wave PAW DFT in VASP 6.6.1, with the potentials In_d, Ga_d_GW, Zn, O and H, at 450 eV, in a periodic amorphous cell of about 72 metal atoms, made self-consistent at the one k-point (¼, ¼, ¼). Each run begins with a rough one in PBEsol, which in a charged cell gives a BRMIX warning, as it starts from neutral atoms. Every run is a single point at a structure that r²SCAN relaxed in our DFT code, in a cell that a learned potential had quenched. A defect's structure is a minimum from a search about one site. It needn't be the lowest there, nor its charge the stable one. The cell has one defect for about 100 O, and a uniform background cancels any charge. Its O are matched to the perfect film's by the least movement, which also names any vacant site, and a distance from the defect is from the nearest of that site and its H. r²SCAN and LAK are meta-GGAs, and HSE06 is a screened hybrid. A shift is a core electron's binding energy, as XPS sees it, less its element's mean in the perfect cell. An initial-state shift has no hole, and is that of the depth of r²SCAN's 1s level, for the metals too. A shift with the hole comes from the cost in total energy of taking an electron from one atom's O 1s, In 3d, Ga 2p or Zn 2p shell and out of the cell, while the valence electrons relax, without spin, and the atoms and the other core electrons are held. That cost less the 1s level's depth is set against its mean over eight O, or two atoms of that metal, drawn at random from the perfect cell, and the difference is added to the initial-state shift. A defect's cell is aligned with the perfect one on the levels of the half of the atoms that lie furthest from the defect. The atoms described are any hydroxyl's O, the nearest metal to any H on metal and, where electrons are trapped, the nearby metal or pair of metals whose spheres gain most s electrons in r²SCAN. Beside an H, those must also match the metals that hold the electrons in our DFT code. If that leaves no O or no metal, the most changed one is added, which is that within 4 Å whose 1s level the defect moves most, up or down. In, Ga and Zn count as bonded to O within 2.65, 2.35 and 2.5 Å, and to H within 2.45, 2.2 and 2.25, and H to O within 1.3. An initial-state shift can have the wrong sign beside a defect: in our first 450 or so defects, r²SCAN's hole added 0.4 to 1.0 eV at a hydroxyl, and took 0.3 to 1.0 eV from a metal with trapped electrons, 0.2 ± 0.1 from a hydride's metal and 0.1 ± 0.2 from an O beside a vacancy. Beside a charged defect that was alone, with no free carriers, the shifts would be roughly 0.2 eV higher for each positive charge and lower for each negative one, which can be 100% of them, and that isn't added. The few drawn atoms leave the zero of the shifts with a hole unsure by about 0.04 eV, or 8% of a shift of 0.5 eV. In five defects' cells, a cutoff of 600 eV or four k-points moved r²SCAN's shifts by at most 0.01 eV, or 2% of their mean size. Between gases, such shifts were within about 5% of those of PySCF with all electrons, though each metal had only two or three gases. No larger cell was tried, and no second code has repeated a film. Against hydroxyls' measured O 1s shifts in eight crystalline hydroxides and oxyhydroxides, r²SCAN's were 14% (0.16 eV) off on average, mostly too small, which passes our bar of 25%. LAK's and HSE06's were 12% off. In amorphous InGaZnO₄, ZnGa₂O₄ and ZnAl₂O₄, seven separations of O 1s from a metal's line, less the same in that metal's own oxide, were 92% (0.23 eV) off in r²SCAN, which misses that bar, though the sources themselves scatter by 0.1 to 0.3 eV. The shifts of metal–metal bonds in GaSe and InSe had the right sign and were 33% too small, but are too few for a test. No shift at a vacancy or a hydride was checked."], "members": [{"member": "cell 1, site 143, Zn 25 (4 O)", "r²SCAN": 0.0, "LAK": -0.05, "HSE06": -0.02}, {"member": "cell 1, site 98, Zn 64 (4 O)", "note": "Its form lies over another that a wider search found at its site.", "r²SCAN": 0.55, "LAK": 0.53, "HSE06": 0.55}, {"member": "cell 2, site 138, Zn 46 (4 O)", "note": "Its form relaxes to another structure in HSE06.", "LAK": 0.5, "HSE06": 0.46}, {"member": "cell 2, site 94, Zn 51 (4 O)", "note": "Its form leaves a lasting rearrangement of the film.", "r²SCAN": 0.55, "LAK": 0.54, "HSE06": 0.56}, {"member": "cell 3, site 136, Zn 46 (5 O)", "r²SCAN": 0.08, "LAK": 0.09, "HSE06": 0.08}, {"member": "cell 3, site 138, Zn 42 (4 O)", "r²SCAN": 0.34, "LAK": 0.35, "HSE06": 0.38}, {"member": "cell 3, site 80, Zn 71 (4 O)", "r²SCAN": 0.26, "LAK": 0.23, "HSE06": 0.27}, {"member": "cell 3, site 97, Zn 69 (4 O)", "note": "Its form lies over another that a wider search found at its site.", "LAK": 0.4, "HSE06": 0.4}, {"member": "cell 4, site 102, Zn 31 (4 O)", "r²SCAN": 0.49, "LAK": 0.53, "HSE06": 0.52}, {"member": "cell 4, site 141, Zn 45 (5 O)", "r²SCAN": -0.02, "LAK": 0.0, "HSE06": -0.03}, {"member": "cell 4, site 146, Zn 27 (4 O)", "r²SCAN": 0.1, "LAK": 0.08, "HSE06": 0.11}, {"member": "cell 4, site 88, Zn 61 (5 O)", "r²SCAN": -0.07, "LAK": -0.04, "HSE06": -0.07}, {"member": "cell 5, site 127, Zn 67 (4 O)", "note": "Its form lies over another that a wider search found at its site.", "r²SCAN": 0.35, "LAK": 0.35}, {"member": "cell 5, site 74, Zn 35 (4 O)", "r²SCAN": 0.22, "LAK": 0.24, "HSE06": 0.24}, {"member": "cell 6, site 117, Zn 53 (4 O)", "r²SCAN": 0.09, "LAK": 0.11, "HSE06": 0.09}, {"member": "cell 6, site 130, Zn 63 (4 O)", "r²SCAN": 0.52, "LAK": 0.5, "HSE06": 0.57}, {"member": "cell 6, site 135, Zn 42 (4 O)", "r²SCAN": 0.45, "LAK": 0.43}, {"member": "cell 7, site 103, Zn 26 (3 O)", "note": "Its form leaves a lasting rearrangement of the film.", "r²SCAN": 0.5, "LAK": 0.52, "HSE06": 0.51}, {"r²SCAN": 0.06, "LAK": 0.06, "HSE06": 0.07}, {"member": "cell 7, site 140, Zn 62 (4 O)", "note": "Its form leaves a lasting rearrangement of the film.", "r²SCAN": -0.22, "LAK": -0.24, "HSE06": -0.24}, {"member": "cell 7, site 91, Zn 37 (4 O)"}]}, {"quantity": "the In 3d shift of the nearest metal to an H on metal at charge −1, with the hole, in eV", "methods_and_checks": ["Plane-wave PAW DFT in VASP 6.6.1, with the potentials In_d, Ga_d_GW, Zn, O and H, at 450 eV, in a periodic amorphous cell of about 72 metal atoms, made self-consistent at the one k-point (¼, ¼, ¼). Each run begins with a rough one in PBEsol, which in a charged cell gives a BRMIX warning, as it starts from neutral atoms. Every run is a single point at a structure that r²SCAN relaxed in our DFT code, in a cell that a learned potential had quenched. A defect's structure is a minimum from a search about one site. It needn't be the lowest there, nor its charge the stable one. The cell has one defect for about 100 O, and a uniform background cancels any charge. Its O are matched to the perfect film's by the least movement, which also names any vacant site, and a distance from the defect is from the nearest of that site and its H. r²SCAN and LAK are meta-GGAs, and HSE06 is a screened hybrid. A shift is a core electron's binding energy, as XPS sees it, less its element's mean in the perfect cell. An initial-state shift has no hole, and is that of the depth of r²SCAN's 1s level, for the metals too. A shift with the hole comes from the cost in total energy of taking an electron from one atom's O 1s, In 3d, Ga 2p or Zn 2p shell and out of the cell, while the valence electrons relax, without spin, and the atoms and the other core electrons are held. That cost less the 1s level's depth is set against its mean over eight O, or two atoms of that metal, drawn at random from the perfect cell, and the difference is added to the initial-state shift. A defect's cell is aligned with the perfect one on the levels of the half of the atoms that lie furthest from the defect. The atoms described are any hydroxyl's O, the nearest metal to any H on metal and, where electrons are trapped, the nearby metal or pair of metals whose spheres gain most s electrons in r²SCAN. Beside an H, those must also match the metals that hold the electrons in our DFT code. If that leaves no O or no metal, the most changed one is added, which is that within 4 Å whose 1s level the defect moves most, up or down. In, Ga and Zn count as bonded to O within 2.65, 2.35 and 2.5 Å, and to H within 2.45, 2.2 and 2.25, and H to O within 1.3. An initial-state shift can have the wrong sign beside a defect: in our first 450 or so defects, r²SCAN's hole added 0.4 to 1.0 eV at a hydroxyl, and took 0.3 to 1.0 eV from a metal with trapped electrons, 0.2 ± 0.1 from a hydride's metal and 0.1 ± 0.2 from an O beside a vacancy. Beside a charged defect that was alone, with no free carriers, the shifts would be roughly 0.2 eV higher for each positive charge and lower for each negative one, which can be 100% of them, and that isn't added. The few drawn atoms leave the zero of the shifts with a hole unsure by about 0.04 eV, or 8% of a shift of 0.5 eV. In five defects' cells, a cutoff of 600 eV or four k-points moved r²SCAN's shifts by at most 0.01 eV, or 2% of their mean size. Between gases, such shifts were within about 5% of those of PySCF with all electrons, though each metal had only two or three gases. No larger cell was tried, and no second code has repeated a film. Against hydroxyls' measured O 1s shifts in eight crystalline hydroxides and oxyhydroxides, r²SCAN's were 14% (0.16 eV) off on average, mostly too small, which passes our bar of 25%. LAK's and HSE06's were 12% off. In amorphous InGaZnO₄, ZnGa₂O₄ and ZnAl₂O₄, seven separations of O 1s from a metal's line, less the same in that metal's own oxide, were 92% (0.23 eV) off in r²SCAN, which misses that bar, though the sources themselves scatter by 0.1 to 0.3 eV. The shifts of metal–metal bonds in GaSe and InSe had the right sign and were 33% too small, but are too few for a test. No shift at a vacancy or a hydride was checked."], "members": [{"member": "cell 1, site 98, In 9 (5 O and 1 H)", "note": "Its form is of a sort that usually isn't the lowest at this charge.", "r²SCAN": 0.1, "HSE06": 0.11}, {"member": "cell 4, site 88, In 3 (5 O and 1 H)", "note": "Its form is of a sort that usually isn't the lowest at this charge.", "r²SCAN": -0.27, "LAK": -0.28}, {"member": "cell 5, site 111, In 8 (4 O and 1 H)", "note": "Its form is of a sort that usually isn't the lowest at this charge."}, {"member": "cell 6, site 146, In 19 (4 O and 1 H)", "note": "Its form is of a sort that usually isn't the lowest at this charge.", "r²SCAN": -0.19, "LAK": -0.21, "HSE06": -0.2}]}]}